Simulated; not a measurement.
{"material": "Y in Pd at 750 K", "family": "solutes at the grain boundaries of liners, plugs and other chip metals", "design": {"metal": "Pd", "solute": "Y", "kelvin": 750}, "subject": "A solute's segregation to high-angle grain boundaries of a metal", "method": "The DFT code: r²SCAN with PAW at 420 eV and Gaussian smearing of 0.2 eV, extrapolated to none, with spin where the host is Co, and a starting spin on solutes that may keep one. One solute lies in a crystal of 96 to 128 atoms, or at one of three high-angle boundaries in a periodic bicrystal of 80 to 112. The learned potential PET-OMat (or PET-MAD, for Ti, and for O and F in Co, Mo and W) picks up to four sites at each, and DFT relaxes them. The boundaries' widths, the harmonic vibrations and the thermal expansion come from such a potential. White and Coghlan's isotherm combines the sites. Each energy is corrected, from DFT's stress, for the strain that the cell would release if the grain could swell or the boundary widen. The boundary's stiffness is the potential's.", "check_against_measurements": {"summary": "No usable free energy of one solute was found measured in any of these metals, so the checks are on others. On fourteen pairs in Cu, Ni, Al, Pt and Nb, the change between two solutes was 0.28 eV off, against 0.46 for predicting no change, and on ten in Fe it was 0.55 against 0.35, mostly since P and S were 1.1 and 0.7 eV too strong, with nearly every large change in the right direction. The measured values were about 0.6 of ours, so the error grows with the strength. Four pairs in hcp metals were checked, which is too few for a verdict. Ca and Y in Mg (−0.37 and −0.25 eV) were near the −0.32 and −0.27 that we derived from single boundaries' profiles (Mouhib 2024, whose own value from the peak is about −0.16, and Robson 2016). Co and Cr in Zr were too strong by 1.2 and 0.5 eV, against tracer diffusion's −0.07 and 0 (Corvalán Moya 2007), and the cause is unchecked. In an as-grown Ru film, which needn't be at equilibrium, one impurity that segregates in our calculation wasn't enriched at the boundaries (Wang and co-workers). Nothing checks the deepest site or the added volume, and the clean boundaries' energies, which the reports print, failed a check against hot metals, by threefold in W and Mo.", "properties": {"free energy of segregation to the boundaries": {"bar": "unchecked", "least_change_taken_as_resolved": "0.7 eV"}}, "failed": {"a clean boundary's energy": "an error in a change of 0.60 in the logarithm, against a bar of 0.30 and 0.50 for predicting no change"}}, "limits": "Three ordered boundaries stand for a polycrystal's. The sites fill independently, so solutes neither attract nor repel one another, beyond their own images 5 to 10 Å away. Whether the solute would dissolve or precipitate isn't tested. A site is set aside if the boundary rebuilds around it and stays so without the solute. In the small cell one grain can slide about 1 Å towards a solute. Such sites are kept, and their number is rough. A solute with no preference comes out near −0.05 eV, since the sites that are counted can make several monolayers. The boundaries in Ti, hcp Co and Au include twins or other boundaries of low energy, since some that are more general rebuild in the potential. r²SCAN in the DFT code gives hcp Co a fault of −75 mJ/m², against a measured 27 (Korner 1983), and magnetises Pd, which is held nonmagnetic here. The causes are unchecked. A solute with spin starts from one state in each cell, and no lower one is sought. In test cells of non-magnetic metals, of which only Cu's had a grain boundary, other starts lowered none by more than 0.13 eV, except Co in Au (0.7 eV). At the twist boundaries of Ti and hcp Co, the k-mesh lacks some of the cell's symmetry along its long axis, which the DFT code may warn of. The effect wasn't measured.", "values": [{"property": "volume that one dissolved atom adds", "value": 8.849, "unit": "Å³"}, {"property": "free energy of segregation to the boundaries", "value": -0.447, "unit": "eV"}, {"property": "segregation energy at the deepest site that was calculated", "value": -0.757, "unit": "eV"}], "free_energy_of_segregation_eV_by_kelvin": {"400": -0.558, "500": -0.521, "600": -0.489, "700": -0.46, "800": -0.435, "900": -0.412}, "report": "Pd is fcc here, with a = 3.908 Å and a bulk modulus of 184 GPa.\nIn the grain, Y (in place of one Pd, 12 neighbours at 2.81 Å and the next at 3.90) changes the volume by +8.85 Å³, or +59% of one Pd atom's. The learned potential PET-OMat relaxed that cell, and r²SCAN's forces on it were too small to ask for a further step.\nThe energy to move one Y from the grain to each site, without vibrations, so that a negative one attracts it. The learned potential PET-OMat picked and first relaxed these sites, and r²SCAN in the DFT code relaxed them further wherever its forces asked for that. A site's number names a place in that clean boundary, and is the same for every solute in this metal. Its count can take in other sites that are nearly alike.\n  Σ5(210) tilt, clean 0.96 J/m² at 0 K:\n    -0.76 eV, counted as 5.9 sites/nm² (in place of one Pd, 0.5 Å from site 3, 15 neighbours at 2.77–3.36 Å and the next at 3.92)\n    -0.73 eV, counted as 5.9 sites/nm² (in place of one Pd, 0.5 Å from site 5, 15 neighbours at 2.77–3.46 Å and the next at 3.91)\n    -0.71 eV, counted as 5.9 sites/nm² (in place of one Pd, 0.0 Å from site 4, 12 neighbours at 2.90–2.98 Å and the next at 3.83)\n  Σ9(221) tilt, clean 0.80 J/m² at 0 K:\n    -0.55 eV, counted as 4.4 sites/nm² (in place of one Pd, 0.4 Å from site 3, with like sites only 2.76 Å apart, 11 neighbours at 2.63–3.09 Å and the next at 3.45)\n    -0.53 eV, counted as 4.4 sites/nm² (in place of one Pd, 0.4 Å from site 2, with like sites only 2.76 Å apart, 11 neighbours at 2.63–3.06 Å and the next at 3.48)\n    -0.30 eV, counted as 4.4 sites/nm² (in place of one Pd, 0.1 Å from site 8, with like sites only 2.76 Å apart, 12 neighbours at 2.78–2.90 Å and the next at 3.80)\n  Σ5(100) twist, clean 0.73 J/m² at 0 K:\n    -0.50 eV, counted as 5.2 sites/nm² (in place of one Pd, 0.0 Å from site 2, 12 neighbours at 2.89–2.91 Å and the next at 3.81)\n    -0.30 eV, counted as 21.0 sites/nm² (in place of one Pd, 0.2 Å from site 1, with like sites only 2.55 Å apart, 11 neighbours at 2.59–3.19 Å and the next at 3.62)\n    -0.16 eV, counted as 21.0 sites/nm² (in place of one Pd, 0.1 Å from site 3, with like sites only 2.72 Å apart, 12 neighbours at 2.75–2.90 Å and the next at 3.80)\n    Sites set aside, since the metal stayed rebuilt in the potential once the solute was gone: 1.\nTo the three boundaries together, at 750 K and a quarter of a monolayer, the free energy of segregation is -0.45 eV. It would be -0.64 without the vibrations and thermal expansion, which are the learned potential's, on the structures that it relaxed.", "cells": [{"cell": "clean grain", "k_mesh": [6, 6, 6], "energy_eV": -754458.8097940629, "stress_GPa": [[-0.1881, 0.0, 0.0], [0.0, -0.1881, -0.0], [0.0, -0.0, -0.1881]], "total_site_moment_bohr_magnetons": 0.0, "start_made_by": "the ideal lattice", "start_angstrom": {"symbols": ["Pd", "Pd", "Pd", "Pd", "Pd", "Pd", "Pd", "Pd", "Pd", "Pd", "Pd", "Pd", "Pd", "Pd", "Pd", "Pd", "Pd", "Pd", "Pd", "Pd", "Pd", "Pd", "Pd", "Pd", "Pd", "Pd", "Pd", "Pd", "Pd", "Pd", "Pd", "Pd", "Pd", "Pd", "Pd", "Pd", "Pd", "Pd", "Pd", "Pd", "Pd", "Pd", "Pd", "Pd", "Pd", "Pd", "Pd", "Pd", "Pd", "Pd", "Pd", "Pd", "Pd", "Pd", "Pd", "Pd", "Pd", "Pd", "Pd", "Pd", "Pd", "Pd", "Pd", "Pd", "Pd", "Pd", "Pd", "Pd", "Pd", "Pd", "Pd", "Pd", "Pd", "Pd", "Pd", "Pd", "Pd", "Pd", "Pd", "Pd", "Pd", "Pd", "Pd", "Pd", "Pd", "Pd", "Pd", "Pd", "Pd", "Pd", "Pd", "Pd", "Pd", "Pd", "Pd", "Pd", "Pd", "Pd", "Pd", "Pd", "Pd", "Pd", "Pd", "Pd", "Pd", "Pd", "Pd", "Pd"], "cell": [[11.7243, 0.0, 0.0], [0.0, 11.7243, 0.0], [0.0, 0.0, 11.7243]], "positions": [[0.0, 0.0, 0.0], [0.0, 1.95405, 1.95405], [1.95405, 0.0, 1.95405], [1.95405, 1.95405, 0.0], [0.0, 0.0, 3.9081], [0.0, 1.95405, 5.86215], [1.95405, 0.0, 5.86215], [1.95405, 1.95405, 3.9081], [0.0, 0.0, 7.8162], [0.0, 1.95405, 9.77025], [1.95405, 0.0, 9.77025], [1.95405, 1.95405, 7.8162], [0.0, 3.9081, 0.0], [0.0, 5.86215, 1.95405], [1.95405, 3.9081, 1.95405], [1.95405, 5.86215, 0.0], [0.0, 3.9081, 3.9081], [0.0, 5.86215, 5.86215], [1.95405, 3.9081, 5.86215], [1.95405, 5.86215, 3.9081], [0.0, 3.9081, 7.8162], [0.0, 5.86215, 9.77025], [1.95405, 3.9081, 9.77025], [1.95405, 5.86215, 7.8162], [0.0, 7.8162, 0.0], [0.0, 9.77025, 1.95405], [1.95405, 7.8162, 1.95405], [1.95405, 9.77025, 0.0], [0.0, 7.8162, 3.9081], [0.0, 9.77025, 5.86215], [1.95405, 7.8162, 5.86215], [1.95405, 9.77025, 3.9081], [0.0, 7.8162, 7.8162], [0.0, 9.77025, 9.77025], [1.95405, 7.8162, 9.77025], [1.95405, 9.77025, 7.8162], [3.9081, 0.0, 0.0], [3.9081, 1.95405, 1.95405], [5.86215, 0.0, 1.95405], [5.86215, 1.95405, 0.0], [3.9081, 0.0, 3.9081], [3.9081, 1.95405, 5.86215], [5.86215, 0.0, 5.86215], [5.86215, 1.95405, 3.9081], [3.9081, 0.0, 7.8162], [3.9081, 1.95405, 9.77025], [5.86215, 0.0, 9.77025], [5.86215, 1.95405, 7.8162], [3.9081, 3.9081, 0.0], [3.9081, 5.86215, 1.95405], [5.86215, 3.9081, 1.95405], [5.86215, 5.86215, 0.0], [3.9081, 3.9081, 3.9081], [3.9081, 5.86215, 5.86215], [5.86215, 3.9081, 5.86215], [5.86215, 5.86215, 3.9081], [3.9081, 3.9081, 7.8162], [3.9081, 5.86215, 9.77025], [5.86215, 3.9081, 9.77025], [5.86215, 5.86215, 7.8162], [3.9081, 7.8162, 0.0], [3.9081, 9.77025, 1.95405], [5.86215, 7.8162, 1.95405], [5.86215, 9.77025, 0.0], [3.9081, 7.8162, 3.9081], [3.9081, 9.77025, 5.86215], [5.86215, 7.8162, 5.86215], [5.86215, 9.77025, 3.9081], [3.9081, 7.8162, 7.8162], [3.9081, 9.77025, 9.77025], [5.86215, 7.8162, 9.77025], [5.86215, 9.77025, 7.8162], [7.8162, 0.0, 0.0], [7.8162, 1.95405, 1.95405], [9.77025, 0.0, 1.95405], [9.77025, 1.95405, 0.0], [7.8162, 0.0, 3.9081], [7.8162, 1.95405, 5.86215], [9.77025, 0.0, 5.86215], [9.77025, 1.95405, 3.9081], [7.8162, 0.0, 7.8162], [7.8162, 1.95405, 9.77025], [9.77025, 0.0, 9.77025], [9.77025, 1.95405, 7.8162], [7.8162, 3.9081, 0.0], [7.8162, 5.86215, 1.95405], [9.77025, 3.9081, 1.95405], [9.77025, 5.86215, 0.0], [7.8162, 3.9081, 3.9081], [7.8162, 5.86215, 5.86215], [9.77025, 3.9081, 5.86215], [9.77025, 5.86215, 3.9081], [7.8162, 3.9081, 7.8162], [7.8162, 5.86215, 9.77025], [9.77025, 3.9081, 9.77025], [9.77025, 5.86215, 7.8162], [7.8162, 7.8162, 0.0], [7.8162, 9.77025, 1.95405], [9.77025, 7.8162, 1.95405], [9.77025, 9.77025, 0.0], [7.8162, 7.8162, 3.9081], [7.8162, 9.77025, 5.86215], [9.77025, 7.8162, 5.86215], [9.77025, 9.77025, 3.9081], [7.8162, 7.8162, 7.8162], [7.8162, 9.77025, 9.77025], [9.77025, 7.8162, 9.77025], [9.77025, 9.77025, 7.8162]]}, "relaxed_by_dft_angstrom": {"symbols": ["Pd", "Pd", "Pd", "Pd", "Pd", "Pd", "Pd", "Pd", "Pd", "Pd", "Pd", "Pd", "Pd", "Pd", "Pd", "Pd", "Pd", "Pd", "Pd", "Pd", "Pd", "Pd", "Pd", "Pd", "Pd", "Pd", "Pd", "Pd", "Pd", "Pd", "Pd", "Pd", "Pd", "Pd", "Pd", "Pd", "Pd", "Pd", "Pd", "Pd", "Pd", "Pd", "Pd", "Pd", "Pd", "Pd", "Pd", "Pd", "Pd", "Pd", "Pd", "Pd", "Pd", "Pd", "Pd", "Pd", "Pd", "Pd", "Pd", "Pd", "Pd", "Pd", "Pd", "Pd", "Pd", "Pd", "Pd", "Pd", "Pd", "Pd", "Pd", "Pd", "Pd", "Pd", "Pd", "Pd", "Pd", "Pd", "Pd", "Pd", "Pd", "Pd", "Pd", "Pd", "Pd", "Pd", "Pd", "Pd", "Pd", "Pd", "Pd", "Pd", "Pd", "Pd", "Pd", "Pd", "Pd", "Pd", "Pd", "Pd", "Pd", "Pd", "Pd", "Pd", "Pd", "Pd", "Pd", "Pd"], "cell": [[11.7243, 0.0, 0.0], [0.0, 11.7243, 0.0], [0.0, 0.0, 11.7243]], "positions": [[0.0, 0.0, 0.0], [0.0, 1.95405, 1.95405], [1.95405, 0.0, 1.95405], [1.95405, 1.95405, 0.0], [0.0, 0.0, 3.9081], [0.0, 1.95405, 5.86215], [1.95405, 0.0, 5.86215], [1.95405, 1.95405, 3.9081], [0.0, 0.0, 7.8162], [0.0, 1.95405, 9.77025], [1.95405, 0.0, 9.77025], [1.95405, 1.95405, 7.8162], [0.0, 3.9081, 0.0], [0.0, 5.86215, 1.95405], [1.95405, 3.9081, 1.95405], [1.95405, 5.86215, 0.0], [0.0, 3.9081, 3.9081], [0.0, 5.86215, 5.86215], [1.95405, 3.9081, 5.86215], [1.95405, 5.86215, 3.9081], [0.0, 3.9081, 7.8162], [0.0, 5.86215, 9.77025], [1.95405, 3.9081, 9.77025], [1.95405, 5.86215, 7.8162], [0.0, 7.8162, 0.0], [0.0, 9.77025, 1.95405], [1.95405, 7.8162, 1.95405], [1.95405, 9.77025, 0.0], [0.0, 7.8162, 3.9081], [0.0, 9.77025, 5.86215], [1.95405, 7.8162, 5.86215], [1.95405, 9.77025, 3.9081], [0.0, 7.8162, 7.8162], [0.0, 9.77025, 9.77025], [1.95405, 7.8162, 9.77025], [1.95405, 9.77025, 7.8162], [3.9081, 0.0, 0.0], [3.9081, 1.95405, 1.95405], [5.86215, 0.0, 1.95405], [5.86215, 1.95405, 0.0], [3.9081, 0.0, 3.9081], [3.9081, 1.95405, 5.86215], [5.86215, 0.0, 5.86215], [5.86215, 1.95405, 3.9081], [3.9081, 0.0, 7.8162], [3.9081, 1.95405, 9.77025], [5.86215, 0.0, 9.77025], [5.86215, 1.95405, 7.8162], [3.9081, 3.9081, 0.0], [3.9081, 5.86215, 1.95405], [5.86215, 3.9081, 1.95405], [5.86215, 5.86215, 0.0], [3.9081, 3.9081, 3.9081], [3.9081, 5.86215, 5.86215], [5.86215, 3.9081, 5.86215], [5.86215, 5.86215, 3.9081], [3.9081, 3.9081, 7.8162], [3.9081, 5.86215, 9.77025], [5.86215, 3.9081, 9.77025], [5.86215, 5.86215, 7.8162], [3.9081, 7.8162, 0.0], [3.9081, 9.77025, 1.95405], [5.86215, 7.8162, 1.95405], [5.86215, 9.77025, 0.0], [3.9081, 7.8162, 3.9081], [3.9081, 9.77025, 5.86215], [5.86215, 7.8162, 5.86215], [5.86215, 9.77025, 3.9081], [3.9081, 7.8162, 7.8162], [3.9081, 9.77025, 9.77025], [5.86215, 7.8162, 9.77025], [5.86215, 9.77025, 7.8162], [7.8162, 0.0, 0.0], [7.8162, 1.95405, 1.95405], [9.77025, 0.0, 1.95405], [9.77025, 1.95405, 0.0], [7.8162, 0.0, 3.9081], [7.8162, 1.95405, 5.86215], [9.77025, 0.0, 5.86215], [9.77025, 1.95405, 3.9081], [7.8162, 0.0, 7.8162], [7.8162, 1.95405, 9.77025], [9.77025, 0.0, 9.77025], [9.77025, 1.95405, 7.8162], [7.8162, 3.9081, 0.0], [7.8162, 5.86215, 1.95405], [9.77025, 3.9081, 1.95405], [9.77025, 5.86215, 0.0], [7.8162, 3.9081, 3.9081], [7.8162, 5.86215, 5.86215], [9.77025, 3.9081, 5.86215], [9.77025, 5.86215, 3.9081], [7.8162, 3.9081, 7.8162], [7.8162, 5.86215, 9.77025], [9.77025, 3.9081, 9.77025], [9.77025, 5.86215, 7.8162], [7.8162, 7.8162, 0.0], [7.8162, 9.77025, 1.95405], [9.77025, 7.8162, 1.95405], [9.77025, 9.77025, 0.0], [7.8162, 7.8162, 3.9081], [7.8162, 9.77025, 5.86215], [9.77025, 7.8162, 5.86215], [9.77025, 9.77025, 3.9081], [7.8162, 7.8162, 7.8162], [7.8162, 9.77025, 9.77025], [9.77025, 7.8162, 9.77025], [9.77025, 9.77025, 7.8162]]}}, {"cell": "grain with one Y", "site": "in place of one Pd, 12 neighbours at 2.81 Å and the next at 3.90", "energy_from_the_grain_eV": 0.0, "k_mesh": [6, 6, 6], "energy_eV": -751336.2900733489, "stress_GPa": [[-1.2012, -0.0, -0.0], [-0.0, -1.2012, -0.0], [-0.0, -0.0, -1.2012]], "total_site_moment_bohr_magnetons": 0.0, "start_made_by": "relaxation in the learned potential PET-OMat", "start_angstrom": {"symbols": ["Y", "Pd", "Pd", "Pd", "Pd", "Pd", "Pd", "Pd", "Pd", "Pd", "Pd", "Pd", "Pd", "Pd", "Pd", "Pd", "Pd", "Pd", "Pd", "Pd", "Pd", "Pd", "Pd", "Pd", "Pd", "Pd", "Pd", "Pd", "Pd", "Pd", "Pd", "Pd", "Pd", "Pd", "Pd", "Pd", "Pd", "Pd", "Pd", "Pd", "Pd", "Pd", "Pd", "Pd", "Pd", "Pd", "Pd", "Pd", "Pd", "Pd", "Pd", "Pd", "Pd", "Pd", "Pd", "Pd", "Pd", "Pd", "Pd", "Pd", "Pd", "Pd", "Pd", "Pd", "Pd", "Pd", "Pd", "Pd", "Pd", "Pd", "Pd", "Pd", "Pd", "Pd", "Pd", "Pd", "Pd", "Pd", "Pd", "Pd", "Pd", "Pd", "Pd", "Pd", "Pd", "Pd", "Pd", "Pd", "Pd", "Pd", "Pd", "Pd", "Pd", "Pd", "Pd", "Pd", "Pd", "Pd", "Pd", "Pd", "Pd", "Pd", "Pd", "Pd", "Pd", "Pd", "Pd", "Pd"], "cell": [[11.7243, 0.0, 0.0], [0.0, 11.7243, 0.0], [0.0, 0.0, 11.7243]], "positions": [[0.001141, 0.002503, 0.005775], [0.001141, 1.989427, 1.9927], [1.988066, 0.002503, 1.9927], [1.988066, 1.989427, 0.005775], [0.001141, 0.002503, 3.906529], [0.001141, 1.957076, 5.867925], [1.955714, 0.002503, 5.867925], [1.960832, 1.962193, 3.923698], [0.001141, 0.002503, 7.829321], [0.001141, 1.989427, 9.743151], [1.988066, 0.002503, 9.743151], [1.960832, 1.962193, 7.812153], [0.001141, 3.903257, 0.005775], [0.001141, 5.864653, 1.960348], [1.960832, 3.920425, 1.965465], [1.955714, 5.864653, 0.005775], [0.001141, 3.934028, 3.9373], [0.001141, 5.864653, 5.867925], [1.961678, 3.913812, 5.867925], [1.961678, 5.864653, 3.917084], [0.001141, 3.934028, 7.79855], [0.001141, 5.864653, 9.775502], [1.960832, 3.920425, 9.770385], [1.961678, 5.864653, 7.818767], [0.001141, 7.826049, 0.005775], [0.001141, 9.739879, 1.9927], [1.960832, 7.808881, 1.965465], [1.988066, 9.739879, 0.005775], [0.001141, 7.795278, 3.9373], [0.001141, 9.77223, 5.867925], [1.961678, 7.815495, 5.867925], [1.960832, 9.767113, 3.923698], [0.001141, 7.795278, 7.79855], [0.001141, 9.739879, 9.743151], [1.960832, 7.808881, 9.770385], [1.960832, 9.767113, 7.812153], [3.901895, 0.002503, 0.005775], [3.919064, 1.962193, 1.965465], [5.863291, 0.002503, 1.960348], [5.863291, 1.957076, 0.005775], [3.932666, 0.002503, 3.9373], [3.91245, 1.963039, 5.867925], [5.863291, 0.002503, 5.867925], [5.863291, 1.963039, 3.917084], [3.932666, 0.002503, 7.79855], [3.919064, 1.962193, 9.770385], [5.863291, 0.002503, 9.775502], [5.863291, 1.963039, 7.818767], [3.932666, 3.934028, 0.005775], [3.91245, 5.864653, 1.966311], [5.863291, 3.913812, 1.966311], [5.863291, 5.864653, 0.005775], [3.911377, 3.912739, 3.916011], [3.912726, 5.864653, 5.867925], [5.863291, 3.914088, 5.867925], [5.863291, 5.864653, 3.91736], [3.911377, 3.912739, 7.819839], [3.91245, 5.864653, 9.769539], [5.863291, 3.913812, 9.769539], [5.863291, 5.864653, 7.81849], [3.932666, 7.795278, 0.005775], [3.919064, 9.767113, 1.965465], [5.863291, 7.815495, 1.966311], [5.863291, 9.77223, 0.005775], [3.911377, 7.816567, 3.916011], [3.91245, 9.766267, 5.867925], [5.863291, 7.815218, 5.867925], [5.863291, 9.766267, 3.917084], [3.911377, 7.816567, 7.819839], [3.919064, 9.767113, 9.770385], [5.863291, 7.815495, 9.769539], [5.863291, 9.766267, 7.818767], [7.824687, 0.002503, 0.005775], [7.807519, 1.962193, 1.965465], [9.738517, 0.002503, 1.9927], [9.738517, 1.989427, 0.005775], [7.793917, 0.002503, 3.9373], [7.814133, 1.963039, 5.867925], [9.770869, 0.002503, 5.867925], [9.765751, 1.962193, 3.923698], [7.793917, 0.002503, 7.79855], [7.807519, 1.962193, 9.770385], [9.738517, 0.002503, 9.743151], [9.765751, 1.962193, 7.812153], [7.793917, 3.934028, 0.005775], [7.814133, 5.864653, 1.966311], [9.765751, 3.920425, 1.965465], [9.770869, 5.864653, 0.005775], [7.815206, 3.912739, 3.916011], [7.813856, 5.864653, 5.867925], [9.764905, 3.913812, 5.867925], [9.764905, 5.864653, 3.917084], [7.815206, 3.912739, 7.819839], [7.814133, 5.864653, 9.769539], [9.765751, 3.920425, 9.770385], [9.764905, 5.864653, 7.818767], [7.793917, 7.795278, 0.005775], [7.807519, 9.767113, 1.965465], [9.765751, 7.808881, 1.965465], [9.738517, 9.739879, 0.005775], [7.815206, 7.816567, 3.916011], [7.814133, 9.766267, 5.867925], [9.764905, 7.815495, 5.867925], [9.765751, 9.767113, 3.923698], [7.815206, 7.816567, 7.819839], [7.807519, 9.767113, 9.770385], [9.765751, 7.808881, 9.770385], [9.765751, 9.767113, 7.812153]]}, "relaxed_by_dft_angstrom": {"symbols": ["Y", "Pd", "Pd", "Pd", "Pd", "Pd", "Pd", "Pd", "Pd", "Pd", "Pd", "Pd", "Pd", "Pd", "Pd", "Pd", "Pd", "Pd", "Pd", "Pd", "Pd", "Pd", "Pd", "Pd", "Pd", "Pd", "Pd", "Pd", "Pd", "Pd", "Pd", "Pd", "Pd", "Pd", "Pd", "Pd", "Pd", "Pd", "Pd", "Pd", "Pd", "Pd", "Pd", "Pd", "Pd", "Pd", "Pd", "Pd", "Pd", "Pd", "Pd", "Pd", "Pd", "Pd", "Pd", "Pd", "Pd", "Pd", "Pd", "Pd", "Pd", "Pd", "Pd", "Pd", "Pd", "Pd", "Pd", "Pd", "Pd", "Pd", "Pd", "Pd", "Pd", "Pd", "Pd", "Pd", "Pd", "Pd", "Pd", "Pd", "Pd", "Pd", "Pd", "Pd", "Pd", "Pd", "Pd", "Pd", "Pd", "Pd", "Pd", "Pd", "Pd", "Pd", "Pd", "Pd", "Pd", "Pd", "Pd", "Pd", "Pd", "Pd", "Pd", "Pd", "Pd", "Pd", "Pd", "Pd"], "cell": [[11.7243, 0.0, 0.0], [0.0, 11.7243, 0.0], [0.0, 0.0, 11.7243]], "positions": [[0.001141, 0.002503, 0.005775], [0.001141, 1.989427, 1.992699], [1.988066, 0.002503, 1.992699], [1.988066, 1.989427, 0.005775], [0.001141, 0.002503, 3.906529], [0.001141, 1.957076, 5.867925], [1.955714, 0.002503, 5.867925], [1.960831, 1.962193, 3.923697], [0.001141, 0.002503, 7.829321], [0.001141, 1.989427, 9.743151], [1.988066, 0.002503, 9.743151], [1.960831, 1.962193, 7.812153], [0.001141, 3.903257, 0.005775], [0.001141, 5.864653, 1.960348], [1.960831, 3.920425, 1.965465], [1.955714, 5.864653, 0.005775], [0.001141, 3.934028, 3.9373], [0.001141, 5.864653, 5.867925], [1.961677, 3.913812, 5.867925], [1.961677, 5.864653, 3.917084], [0.001141, 3.934028, 7.79855], [0.001141, 5.864653, 9.775502], [1.960831, 3.920425, 9.770385], [1.961677, 5.864653, 7.818767], [0.001141, 7.826049, 0.005775], [0.001141, 9.739879, 1.992699], [1.960831, 7.808881, 1.965465], [1.988066, 9.739879, 0.005775], [0.001141, 7.795278, 3.9373], [0.001141, 9.77223, 5.867925], [1.961677, 7.815495, 5.867925], [1.960831, 9.767113, 3.923697], [0.001141, 7.795278, 7.79855], [0.001141, 9.739879, 9.743151], [1.960831, 7.808881, 9.770385], [1.960831, 9.767113, 7.812153], [3.901895, 0.002503, 0.005775], [3.919064, 1.962193, 1.965465], [5.863291, 0.002503, 1.960348], [5.863291, 1.957076, 0.005775], [3.932666, 0.002503, 3.9373], [3.91245, 1.963039, 5.867925], [5.863291, 0.002503, 5.867925], [5.863291, 1.963039, 3.917084], [3.932666, 0.002503, 7.79855], [3.919064, 1.962193, 9.770385], [5.863291, 0.002503, 9.775502], [5.863291, 1.963039, 7.818767], [3.932666, 3.934028, 0.005775], [3.91245, 5.864653, 1.966311], [5.863291, 3.913812, 1.966311], [5.863291, 5.864653, 0.005775], [3.911377, 3.912739, 3.916011], [3.912726, 5.864653, 5.867925], [5.863291, 3.914088, 5.867925], [5.863291, 5.864653, 3.91736], [3.911377, 3.912739, 7.819839], [3.91245, 5.864653, 9.769539], [5.863291, 3.913812, 9.769539], [5.863291, 5.864653, 7.81849], [3.932666, 7.795278, 0.005775], [3.919064, 9.767113, 1.965465], [5.863291, 7.815495, 1.966311], [5.863291, 9.77223, 0.005775], [3.911377, 7.816567, 3.916011], [3.91245, 9.766267, 5.867925], [5.863291, 7.815218, 5.867925], [5.863291, 9.766267, 3.917084], [3.911377, 7.816567, 7.819839], [3.919064, 9.767113, 9.770385], [5.863291, 7.815495, 9.769539], [5.863291, 9.766267, 7.818767], [7.824687, 0.002503, 0.005775], [7.807519, 1.962193, 1.965465], [9.738517, 0.002503, 1.992699], [9.738517, 1.989427, 0.005775], [7.793916, 0.002503, 3.9373], [7.814133, 1.963039, 5.867925], [9.770868, 0.002503, 5.867925], [9.765751, 1.962193, 3.923697], [7.793916, 0.002503, 7.79855], [7.807519, 1.962193, 9.770385], [9.738517, 0.002503, 9.743151], [9.765751, 1.962193, 7.812153], [7.793916, 3.934028, 0.005775], [7.814133, 5.864653, 1.966311], [9.765751, 3.920425, 1.965465], [9.770868, 5.864653, 0.005775], [7.815205, 3.912739, 3.916011], [7.813856, 5.864653, 5.867925], [9.764905, 3.913812, 5.867925], [9.764905, 5.864653, 3.917084], [7.815205, 3.912739, 7.819839], [7.814133, 5.864653, 9.769539], [9.765751, 3.920425, 9.770385], [9.764905, 5.864653, 7.818767], [7.793916, 7.795278, 0.005775], [7.807519, 9.767113, 1.965465], [9.765751, 7.808881, 1.965465], [9.738517, 9.739879, 0.005775], [7.815205, 7.816567, 3.916011], [7.814133, 9.766267, 5.867925], [9.764905, 7.815495, 5.867925], [9.765751, 9.767113, 3.923697], [7.815205, 7.816567, 7.819839], [7.807519, 9.767113, 9.770385], [9.765751, 7.808881, 9.770385], [9.765751, 9.767113, 7.812153]]}}, {"cell": "clean Σ5(210) tilt boundary", "k_mesh": [4, 4, 2], "energy_eV": -614736.0621304845, "stress_GPa": [[2.4553, -0.009, 0.0613], [-0.009, 2.2455, 0.0176], [0.0613, 0.0176, -0.5007]], "total_site_moment_bohr_magnetons": 0.0, "start_made_by": "relaxation in the learned potential PET-OMat", "start_angstrom": {"symbols": ["Pd", "Pd", "Pd", "Pd", "Pd", "Pd", "Pd", "Pd", "Pd", "Pd", "Pd", "Pd", "Pd", "Pd", "Pd", "Pd", "Pd", "Pd", "Pd", "Pd", "Pd", "Pd", "Pd", "Pd", "Pd", "Pd", "Pd", "Pd", "Pd", "Pd", "Pd", "Pd", "Pd", "Pd", "Pd", "Pd", "Pd", "Pd", "Pd", "Pd", "Pd", "Pd", "Pd", "Pd", "Pd", "Pd", "Pd", "Pd", "Pd", "Pd", "Pd", "Pd", "Pd", "Pd", "Pd", "Pd", "Pd", "Pd", "Pd", "Pd", "Pd", "Pd", "Pd", "Pd", "Pd", "Pd", "Pd", "Pd", "Pd", "Pd", "Pd", "Pd", "Pd", "Pd", "Pd", "Pd", "Pd", "Pd", "Pd", "Pd", "Pd", "Pd", "Pd", "Pd", "Pd", "Pd", "Pd", "Pd"], "cell": [[7.8162, 0.0, 0.0], [0.0, 8.738777, 0.0], [-1.921483, 1.092347, 19.982565]], "positions": [[0.003328, 1.117722, 15.437052], [1.962753, 2.862383, 16.657819], [0.008077, 4.580934, 17.268816], [0.009167, 1.916829, 18.228467], [1.964155, 3.718393, 19.146506], [5.872721, 1.090583, 19.993841], [1.932519, 1.739813, 0.858611], [3.887507, 3.541377, 1.77665], [3.888597, 0.877273, 2.736301], [1.933921, 2.595823, 3.347298], [1.939297, 8.709873, 4.568064], [1.952086, 2.765202, 14.203869], [3.906492, 4.481781, 13.620165], [-0.002989, 1.815455, 12.638717], [1.949822, 3.610019, 11.7161], [1.949211, 0.979267, 10.899016], [-0.005713, 2.729103, 10.002558], [1.947464, 4.47894, 9.1061], [1.946852, 1.848188, 8.289016], [3.899663, 3.642751, 7.3664], [-0.009818, 0.976425, 6.384951], [1.944588, 2.693004, 5.801248], [1.957378, 5.48711, 15.437052], [3.916803, 7.231772, 16.657819], [1.962127, 8.950322, 17.268816], [1.963217, 6.286218, 18.228467], [3.918205, 8.087782, 19.146506], [0.010571, 5.459971, 19.993841], [3.886569, 6.109202, 0.858611], [5.841557, 7.910766, 1.77665], [5.842647, 5.246661, 2.736301], [3.887971, 6.965212, 3.347298], [3.893347, 4.340485, 4.568064], [3.906136, 7.134591, 14.203869], [5.860542, 8.85117, 13.620165], [1.951061, 6.184844, 12.638717], [3.903872, 7.979407, 11.7161], [3.903261, 5.348656, 10.899016], [1.948337, 7.098492, 10.002558], [3.901514, 8.848328, 9.1061], [3.900902, 6.217576, 8.289016], [5.853713, 8.01214, 7.3664], [1.944232, 5.345814, 6.384951], [3.898638, 7.062393, 5.801248], [3.911428, 1.117722, 15.437052], [5.870853, 2.862383, 16.657819], [3.916177, 4.580934, 17.268816], [3.917267, 1.916829, 18.228467], [5.872255, 3.718393, 19.146506], [1.964621, 1.090583, 19.993841], [5.840619, 1.739813, 0.858611], [-0.020593, 3.541377, 1.77665], [-0.019503, 0.877273, 2.736301], [5.842021, 2.595823, 3.347298], [5.847397, 8.709873, 4.568064], [5.860186, 2.765202, 14.203869], [-0.001608, 4.481781, 13.620165], [3.905111, 1.815455, 12.638717], [5.857922, 3.610019, 11.7161], [5.857311, 0.979267, 10.899016], [3.902387, 2.729103, 10.002558], [5.855564, 4.47894, 9.1061], [5.854952, 1.848188, 8.289016], [-0.008437, 3.642751, 7.3664], [3.898282, 0.976425, 6.384951], [5.852688, 2.693004, 5.801248], [5.865478, 5.48711, 15.437052], [0.008703, 7.231772, 16.657819], [5.870227, 8.950322, 17.268816], [5.871317, 6.286218, 18.228467], [0.010105, 8.087782, 19.146506], [3.918671, 5.459971, 19.993841], [-0.021531, 6.109202, 0.858611], [1.933457, 7.910766, 1.77665], [1.934547, 5.246661, 2.736301], [-0.020129, 6.965212, 3.347298], [-0.014753, 4.340485, 4.568064], [-0.001964, 7.134591, 14.203869], [1.952442, 8.85117, 13.620165], [5.859161, 6.184844, 12.638717], [-0.004228, 7.979407, 11.7161], [-0.004839, 5.348656, 10.899016], [5.856437, 7.098492, 10.002558], [-0.006586, 8.848328, 9.1061], [-0.007198, 6.217576, 8.289016], [1.945613, 8.01214, 7.3664], [5.852332, 5.345814, 6.384951], [-0.009462, 7.062393, 5.801248]]}, "relaxed_by_dft_angstrom": {"symbols": ["Pd", "Pd", "Pd", "Pd", "Pd", "Pd", "Pd", "Pd", "Pd", "Pd", "Pd", "Pd", "Pd", "Pd", "Pd", "Pd", "Pd", "Pd", "Pd", "Pd", "Pd", "Pd", "Pd", "Pd", "Pd", "Pd", "Pd", "Pd", "Pd", "Pd", "Pd", "Pd", "Pd", "Pd", "Pd", "Pd", "Pd", "Pd", "Pd", "Pd", "Pd", "Pd", "Pd", "Pd", "Pd", "Pd", "Pd", "Pd", "Pd", "Pd", "Pd", "Pd", "Pd", "Pd", "Pd", "Pd", "Pd", "Pd", "Pd", "Pd", "Pd", "Pd", "Pd", "Pd", "Pd", "Pd", "Pd", "Pd", "Pd", "Pd", "Pd", "Pd", "Pd", "Pd", "Pd", "Pd", "Pd", "Pd", "Pd", "Pd", "Pd", "Pd", "Pd", "Pd", "Pd", "Pd", "Pd", "Pd"], "cell": [[7.8162, 0.0, 0.0], [0.0, 8.738777, 0.0], [-1.921483, 1.092347, 19.982565]], "positions": [[0.003328, 1.117722, 15.437052], [1.962753, 2.862383, 16.657819], [0.008077, 4.580934, 17.268816], [0.009167, 1.916829, 18.228467], [1.964155, 3.718393, 19.146506], [5.872721, 1.090583, 19.993841], [1.932519, 1.739813, 0.858611], [3.887507, 3.541377, 1.77665], [3.888597, 0.877273, 2.736301], [1.933921, 2.595823, 3.347298], [1.939297, 8.709873, 4.568064], [1.952086, 2.765202, 14.203869], [3.906492, 4.481781, 13.620165], [-0.002989, 1.815455, 12.638717], [1.949822, 3.610019, 11.7161], [1.949211, 0.979267, 10.899016], [-0.005713, 2.729103, 10.002558], [1.947464, 4.47894, 9.1061], [1.946852, 1.848188, 8.289016], [3.899663, 3.642751, 7.3664], [-0.009818, 0.976425, 6.384951], [1.944588, 2.693004, 5.801248], [1.957378, 5.48711, 15.437052], [3.916803, 7.231772, 16.657819], [1.962127, 8.950322, 17.268816], [1.963217, 6.286218, 18.228467], [3.918205, 8.087782, 19.146506], [0.010571, 5.459971, 19.993841], [3.886569, 6.109202, 0.858611], [5.841557, 7.910766, 1.77665], [5.842647, 5.246661, 2.736301], [3.887971, 6.965212, 3.347298], [3.893347, 4.340485, 4.568064], [3.906136, 7.134591, 14.203869], [5.860542, 8.85117, 13.620165], [1.951061, 6.184844, 12.638717], [3.903872, 7.979407, 11.7161], [3.903261, 5.348656, 10.899016], [1.948337, 7.098492, 10.002558], [3.901514, 8.848328, 9.1061], [3.900902, 6.217576, 8.289016], [5.853713, 8.01214, 7.3664], [1.944232, 5.345814, 6.384951], [3.898638, 7.062393, 5.801248], [3.911428, 1.117722, 15.437052], [5.870853, 2.862383, 16.657819], [3.916177, 4.580934, 17.268816], [3.917267, 1.916829, 18.228467], [5.872255, 3.718393, 19.146506], [1.964621, 1.090583, 19.993841], [5.840619, 1.739813, 0.858611], [-0.020593, 3.541377, 1.77665], [-0.019503, 0.877273, 2.736301], [5.842021, 2.595823, 3.347298], [5.847397, 8.709873, 4.568064], [5.860186, 2.765202, 14.203869], [-0.001608, 4.481781, 13.620165], [3.905111, 1.815455, 12.638717], [5.857922, 3.610019, 11.7161], [5.857311, 0.979267, 10.899016], [3.902387, 2.729103, 10.002558], [5.855564, 4.47894, 9.1061], [5.854952, 1.848188, 8.289016], [-0.008437, 3.642751, 7.3664], [3.898282, 0.976425, 6.384951], [5.852688, 2.693004, 5.801248], [5.865478, 5.48711, 15.437052], [0.008703, 7.231772, 16.657819], [5.870227, 8.950322, 17.268816], [5.871317, 6.286218, 18.228467], [0.010105, 8.087782, 19.146506], [3.918671, 5.459971, 19.993841], [-0.021531, 6.109202, 0.858611], [1.933457, 7.910766, 1.77665], [1.934547, 5.246661, 2.736301], [-0.020129, 6.965212, 3.347298], [-0.014753, 4.340485, 4.568064], [-0.001964, 7.134591, 14.203869], [1.952442, 8.85117, 13.620165], [5.859161, 6.184844, 12.638717], [-0.004228, 7.979407, 11.7161], [-0.004839, 5.348656, 10.899016], [5.856437, 7.098492, 10.002558], [-0.006586, 8.848328, 9.1061], [-0.007198, 6.217576, 8.289016], [1.945613, 8.01214, 7.3664], [5.852332, 5.345814, 6.384951], [-0.009462, 7.062393, 5.801248]]}}, {"cell": "Σ5(210) tilt boundary with one Y", "site": "in place of one Pd, 0.5 Å from site 3, 15 neighbours at 2.77–3.36 Å and the next at 3.92", "energy_from_the_grain_eV": -0.757, "k_mesh": [4, 4, 2], "energy_eV": -611614.3258785518, "stress_GPa": [[1.2081, -0.0024, 0.0682], [-0.0024, 0.7765, -0.1103], [0.0682, -0.1103, -0.7916]], "total_site_moment_bohr_magnetons": 0.0, "start_made_by": "relaxation in the learned potential PET-OMat", "start_angstrom": {"symbols": ["Pd", "Pd", "Pd", "Pd", "Pd", "Pd", "Pd", "Pd", "Pd", "Pd", "Pd", "Pd", "Y", "Pd", "Pd", "Pd", "Pd", "Pd", "Pd", "Pd", "Pd", "Pd", "Pd", "Pd", "Pd", "Pd", "Pd", "Pd", "Pd", "Pd", "Pd", "Pd", "Pd", "Pd", "Pd", "Pd", "Pd", "Pd", "Pd", "Pd", "Pd", "Pd", "Pd", "Pd", "Pd", "Pd", "Pd", "Pd", "Pd", "Pd", "Pd", "Pd", "Pd", "Pd", "Pd", "Pd", "Pd", "Pd", "Pd", "Pd", "Pd", "Pd", "Pd", "Pd", "Pd", "Pd", "Pd", "Pd", "Pd", "Pd", "Pd", "Pd", "Pd", "Pd", "Pd", "Pd", "Pd", "Pd", "Pd", "Pd", "Pd", "Pd", "Pd", "Pd", "Pd", "Pd", "Pd", "Pd"], "cell": [[7.8162, 0.0, 0.0], [0.0, 8.738777, 0.0], [-1.921483, 1.092347, 19.982565]], "positions": [[0.00356, 1.064724, 15.514949], [1.970313, 3.077492, 16.580696], [0.006391, 4.761507, 17.317102], [0.007402, 2.113387, 18.200885], [1.968615, 3.899627, 19.117896], [5.868595, 1.287758, 20.006673], [1.932165, 1.921019, 0.835951], [3.887413, 3.723034, 1.76014], [3.888209, 1.060054, 2.762887], [1.933497, 2.775124, 3.319152], [1.936008, 8.72035, 4.57984], [1.804885, 2.472545, 14.166053], [3.90917, 4.256149, 14.083437], [-0.001936, 1.632531, 12.49293], [1.950974, 3.457265, 11.734995], [1.973681, 0.819351, 10.838989], [-0.005176, 2.575705, 9.944875], [1.955802, 4.313469, 9.118003], [1.957439, 1.699414, 8.247824], [3.900215, 3.490528, 7.345569], [-0.009572, 0.832217, 6.389268], [1.944266, 2.558352, 5.766071], [1.891987, 5.68504, 15.536418], [3.915417, 7.421495, 16.669793], [1.986954, 9.156702, 17.308041], [1.968386, 6.493785, 18.271153], [3.917805, 8.295325, 19.169194], [0.010331, 5.650736, 20.007166], [3.889285, 6.304197, 0.880106], [5.842365, 8.102992, 1.795202], [5.841821, 5.431183, 2.768026], [3.886843, 7.146138, 3.361213], [3.890825, 4.351856, 4.565726], [3.905036, 7.072269, 14.217181], [5.865117, 8.669688, 13.532036], [1.953567, 6.017321, 12.676189], [3.904153, 7.788934, 11.692223], [3.904797, 5.160737, 10.954713], [1.956421, 6.913468, 10.008359], [3.902479, 8.685222, 9.079443], [3.90214, 6.052468, 8.294706], [5.854236, 7.852074, 7.365304], [1.945298, 5.197129, 6.410969], [3.899279, 6.911132, 5.80442], [3.908528, 1.202428, 15.415901], [5.85999, 3.079364, 16.579822], [3.91421, 4.787423, 17.269366], [3.916227, 2.134301, 18.20026], [5.865941, 3.899617, 19.117701], [1.968399, 1.287796, 20.007163], [5.840357, 1.920927, 0.844597], [-0.021293, 3.72314, 1.760255], [-0.01999, 1.059419, 2.762122], [5.842188, 2.776114, 3.323283], [5.84919, 8.718491, 4.581166], [6.008368, 2.465866, 14.16712], [-0.003831, 4.364397, 13.739278], [3.905469, 1.665796, 12.620391], [5.858726, 3.456866, 11.73659], [5.834979, 0.819167, 10.839967], [3.903514, 2.581408, 9.994058], [5.848849, 4.313369, 9.118012], [5.845556, 1.698692, 8.248561], [-0.007951, 3.49503, 7.344032], [3.897819, 0.83124, 6.378908], [5.854252, 2.557616, 5.768158], [5.927895, 5.688504, 15.537429], [0.006554, 7.422881, 16.705881], [5.842421, 9.157457, 17.306469], [5.863607, 6.493729, 18.271551], [0.009397, 8.297267, 19.17633], [3.91843, 5.648618, 20.011137], [-0.024468, 6.303852, 0.880799], [1.932415, 8.104874, 1.791732], [1.934955, 5.430456, 2.759147], [-0.01862, 7.143419, 3.36484], [-0.013627, 4.353797, 4.566299], [0.00014, 7.065178, 14.216034], [1.947542, 8.673089, 13.533182], [5.858158, 6.018209, 12.676694], [-0.002675, 7.803012, 11.669504], [-0.003962, 5.164122, 10.93623], [5.850464, 6.913975, 10.008911], [-0.005338, 8.689026, 9.084933], [-0.006913, 6.051479, 8.308021], [1.946689, 7.852293, 7.365344], [5.851599, 5.196928, 6.408594], [-0.008324, 6.910714, 5.811977]]}, "relaxed_by_dft_angstrom": {"symbols": ["Pd", "Pd", "Pd", "Pd", "Pd", "Pd", "Pd", "Pd", "Pd", "Pd", "Pd", "Pd", "Y", "Pd", "Pd", "Pd", "Pd", "Pd", "Pd", "Pd", "Pd", "Pd", "Pd", "Pd", "Pd", "Pd", "Pd", "Pd", "Pd", "Pd", "Pd", "Pd", "Pd", "Pd", "Pd", "Pd", "Pd", "Pd", "Pd", "Pd", "Pd", "Pd", "Pd", "Pd", "Pd", "Pd", "Pd", "Pd", "Pd", "Pd", "Pd", "Pd", "Pd", "Pd", "Pd", "Pd", "Pd", "Pd", "Pd", "Pd", "Pd", "Pd", "Pd", "Pd", "Pd", "Pd", "Pd", "Pd", "Pd", "Pd", "Pd", "Pd", "Pd", "Pd", "Pd", "Pd", "Pd", "Pd", "Pd", "Pd", "Pd", "Pd", "Pd", "Pd", "Pd", "Pd", "Pd", "Pd"], "cell": [[7.8162, 0.0, 0.0], [0.0, 8.738777, 0.0], [-1.921483, 1.092347, 19.982565]], "positions": [[0.002416, 1.07548, 15.52903], [1.975276, 3.084452, 16.584815], [0.006231, 4.76191, 17.314512], [0.007255, 2.115221, 18.207203], [1.965065, 3.899805, 19.123497], [5.864508, 1.291513, 20.008745], [1.930886, 1.923934, 0.840036], [3.887578, 3.729755, 1.760554], [3.88843, 1.066337, 2.777416], [1.933449, 2.78283, 3.319258], [1.936628, 8.709908, 4.581078], [1.794948, 2.460235, 14.169743], [3.908584, 4.253956, 14.101496], [-0.001972, 1.633933, 12.482441], [1.949481, 3.45178, 11.734067], [1.973747, 0.814348, 10.838242], [-0.004904, 2.575885, 9.938312], [1.957068, 4.31697, 9.112974], [1.959097, 1.702894, 8.248797], [3.900748, 3.489833, 7.344929], [-0.008258, 0.827831, 6.377399], [1.946316, 2.548616, 5.770014], [1.89132, 5.686432, 15.536644], [3.914792, 7.422917, 16.665058], [1.986214, 9.158052, 17.305758], [1.967804, 6.491638, 18.268735], [3.91669, 8.293707, 19.166011], [0.009216, 5.655739, 20.006927], [3.890078, 6.308031, 0.878663], [5.842915, 8.109193, 1.794114], [5.841216, 5.437004, 2.777802], [3.886667, 7.152208, 3.357164], [3.891661, 4.347562, 4.566497], [3.906404, 7.068251, 14.206868], [5.867044, 8.667109, 13.527521], [1.951913, 6.011328, 12.672457], [3.904122, 7.788578, 11.683507], [3.904143, 5.152255, 10.954258], [1.956079, 6.91249, 10.008259], [3.902367, 8.690141, 9.074265], [3.902407, 6.051751, 8.297044], [5.852067, 7.854275, 7.36397], [1.946637, 5.193282, 6.399326], [3.900798, 6.904028, 5.80514], [3.909889, 1.199098, 15.419125], [5.854263, 3.084488, 16.584695], [3.914198, 4.789417, 17.279393], [3.915455, 2.132687, 18.201585], [5.868181, 3.900132, 19.123188], [1.970414, 1.291681, 20.010118], [5.839946, 1.925875, 0.846205], [-0.021826, 3.730884, 1.76159], [-0.020193, 1.065609, 2.77694], [5.842075, 2.784417, 3.324698], [5.85074, 8.707685, 4.582885], [6.019971, 2.458448, 14.169765], [-0.001772, 4.363771, 13.746342], [3.905534, 1.670056, 12.619271], [5.859298, 3.451457, 11.734378], [5.834059, 0.814311, 10.838914], [3.903181, 2.578942, 9.994112], [5.847958, 4.316804, 9.112681], [5.844533, 1.702486, 8.249879], [-0.00713, 3.496155, 7.340119], [3.898611, 0.826874, 6.364959], [5.854514, 2.546829, 5.773104], [5.928993, 5.686811, 15.537572], [0.006227, 7.42863, 16.707271], [5.841903, 9.158038, 17.305655], [5.863304, 6.492014, 18.269492], [0.008922, 8.30103, 19.178945], [3.91766, 5.651531, 20.013629], [-0.02669, 6.308159, 0.880021], [1.931478, 8.110002, 1.789506], [1.935284, 5.435742, 2.766435], [-0.018651, 7.147464, 3.363863], [-0.012542, 4.351113, 4.568469], [-0.001069, 7.058269, 14.213491], [1.945572, 8.667934, 13.527869], [5.859327, 6.011401, 12.672448], [-0.00361, 7.800905, 11.662389], [-0.004199, 5.157448, 10.9352], [5.85039, 6.912782, 10.008384], [-0.005591, 8.695114, 9.075742], [-0.006311, 6.054559, 8.310171], [1.949944, 7.854227, 7.363933], [5.852459, 5.192635, 6.396949], [-0.007533, 6.905528, 5.817586]]}}, {"cell": "Σ5(210) tilt boundary with one Y", "site": "in place of one Pd, 0.5 Å from site 5, 15 neighbours at 2.77–3.46 Å and the next at 3.91", "energy_from_the_grain_eV": -0.729, "k_mesh": [4, 4, 2], "energy_eV": -611614.2975842329, "stress_GPa": [[1.2194, -0.0079, 0.0672], [-0.0079, 0.7739, 0.3788], [0.0672, 0.3788, -0.8107]], "total_site_moment_bohr_magnetons": 0.0, "start_made_by": "relaxation in the learned potential PET-OMat", "start_angstrom": {"symbols": ["Pd", "Pd", "Pd", "Pd", "Pd", "Pd", "Pd", "Pd", "Pd", "Pd", "Pd", "Pd", "Pd", "Pd", "Pd", "Pd", "Pd", "Pd", "Pd", "Pd", "Pd", "Pd", "Pd", "Pd", "Pd", "Pd", "Pd", "Pd", "Pd", "Pd", "Pd", "Pd", "Pd", "Pd", "Pd", "Pd", "Pd", "Pd", "Pd", "Pd", "Pd", "Pd", "Pd", "Pd", "Pd", "Pd", "Pd", "Pd", "Pd", "Pd", "Pd", "Pd", "Pd", "Pd", "Pd", "Pd", "Pd", "Pd", "Pd", "Pd", "Pd", "Pd", "Pd", "Pd", "Pd", "Pd", "Pd", "Pd", "Y", "Pd", "Pd", "Pd", "Pd", "Pd", "Pd", "Pd", "Pd", "Pd", "Pd", "Pd", "Pd", "Pd", "Pd", "Pd", "Pd", "Pd", "Pd", "Pd"], "cell": [[7.8162, 0.0, 0.0], [0.0, 8.738777, 0.0], [-1.921483, 1.092347, 19.982565]], "positions": [[0.080971, 1.253102, 15.367814], [1.961095, 2.724755, 16.666298], [0.012916, 4.349943, 17.357078], [0.0048, 1.703421, 18.220704], [1.963533, 3.492371, 19.212067], [5.872083, 0.859832, 19.960865], [1.923273, 1.519552, 0.882336], [3.887062, 3.34459, 1.812289], [3.888209, 0.681618, 2.712941], [1.940282, 2.410545, 3.377642], [1.942745, 8.659041, 4.564848], [1.953099, 2.975322, 14.16958], [3.93866, 4.692639, 13.585217], [-0.008142, 2.02037, 12.617398], [1.950693, 3.811138, 11.69649], [1.950145, 1.162204, 10.891091], [-0.008235, 2.910214, 9.993284], [1.947684, 4.650499, 9.093744], [1.947343, 2.006253, 8.291627], [3.899963, 3.799281, 7.364588], [-0.009501, 1.118699, 6.357816], [1.942856, 2.828036, 5.808044], [1.957862, 5.382369, 15.379878], [3.753542, 6.889077, 16.703025], [1.961081, 8.776834, 17.21178], [1.961907, 6.047588, 18.394374], [3.919984, 7.882548, 19.1465], [-0.012277, 5.255727, 20.065529], [3.886335, 5.918313, 0.937179], [5.848275, 7.703201, 1.786115], [5.846577, 5.065733, 2.775007], [3.888174, 6.801498, 3.400234], [3.892807, 4.291086, 4.571821], [3.916231, 7.358611, 14.268552], [5.860943, 9.064372, 13.629586], [1.95145, 6.380182, 12.672522], [3.909479, 8.160366, 11.738521], [3.908554, 5.536688, 10.897825], [1.948827, 7.270697, 10.021812], [3.902085, 9.013265, 9.110642], [3.900158, 6.374263, 8.300378], [5.855582, 8.166133, 7.378465], [1.944739, 5.490276, 6.351044], [3.896837, 7.207997, 5.827576], [3.833619, 1.252892, 15.366922], [5.868448, 2.738009, 16.67081], [3.909384, 4.350194, 17.358054], [3.919039, 1.703142, 18.221137], [5.871666, 3.48187, 19.191801], [1.964298, 0.864174, 19.981773], [5.849502, 1.519462, 0.882125], [-0.020919, 3.344365, 1.825779], [-0.019318, 0.687086, 2.738833], [5.835191, 2.409955, 3.37675], [5.84331, 8.658157, 4.564121], [5.860971, 2.958469, 14.211669], [-0.031821, 4.692941, 13.58585], [3.911962, 2.020477, 12.61645], [5.859149, 3.806968, 11.707727], [5.858357, 1.158625, 10.891673], [3.90698, 2.91047, 9.992927], [5.856788, 4.650785, 9.09163], [5.855835, 2.00507, 8.287238], [-0.008527, 3.798655, 7.364912], [3.89791, 1.120746, 6.362464], [5.851694, 2.827842, 5.806197], [5.865172, 5.550226, 15.474469], [0.166992, 6.889424, 16.703554], [5.867529, 8.66178, 16.85416], [5.87018, 6.079605, 18.261339], [0.007754, 7.883181, 19.146357], [3.941024, 5.255941, 20.065751], [-0.021708, 5.92265, 0.889848], [1.926013, 7.703577, 1.786274], [1.930826, 5.066051, 2.774747], [-0.020337, 6.796306, 3.390745], [-0.014663, 4.289867, 4.57491], [-0.011329, 7.359241, 14.2695], [1.953016, 9.039037, 13.565677], [5.860444, 6.404291, 12.666839], [-0.007773, 8.160529, 11.739011], [-0.008155, 5.537004, 10.896615], [5.857823, 7.272467, 10.012555], [-0.005398, 9.014066, 9.111004], [-0.005082, 6.375203, 8.296731], [1.944027, 8.166669, 7.380964], [5.85192, 5.490651, 6.350394], [-0.010166, 7.204508, 5.819071]]}, "relaxed_by_dft_angstrom": {"symbols": ["Pd", "Pd", "Pd", "Pd", "Pd", "Pd", "Pd", "Pd", "Pd", "Pd", "Pd", "Pd", "Pd", "Pd", "Pd", "Pd", "Pd", "Pd", "Pd", "Pd", "Pd", "Pd", "Pd", "Pd", "Pd", "Pd", "Pd", "Pd", "Pd", "Pd", "Pd", "Pd", "Pd", "Pd", "Pd", "Pd", "Pd", "Pd", "Pd", "Pd", "Pd", "Pd", "Pd", "Pd", "Pd", "Pd", "Pd", "Pd", "Pd", "Pd", "Pd", "Pd", "Pd", "Pd", "Pd", "Pd", "Pd", "Pd", "Pd", "Pd", "Pd", "Pd", "Pd", "Pd", "Pd", "Pd", "Pd", "Pd", "Y", "Pd", "Pd", "Pd", "Pd", "Pd", "Pd", "Pd", "Pd", "Pd", "Pd", "Pd", "Pd", "Pd", "Pd", "Pd", "Pd", "Pd", "Pd", "Pd"], "cell": [[7.8162, 0.0, 0.0], [0.0, 8.738777, 0.0], [-1.921483, 1.092347, 19.982565]], "positions": [[0.081686, 1.26004, 15.366017], [1.959949, 2.722875, 16.663579], [0.01489, 4.346311, 17.371005], [0.00567, 1.69539, 18.218752], [1.962261, 3.490818, 19.213504], [5.871905, 0.854772, 19.964787], [1.923676, 1.514565, 0.877788], [3.886796, 3.339823, 1.819181], [3.888427, 0.675121, 2.715658], [1.93571, 2.399821, 3.376281], [1.944609, 8.654772, 4.561245], [1.952189, 2.983293, 14.159949], [3.937556, 4.69442, 13.596578], [-0.00891, 2.015915, 12.616729], [1.949881, 3.808568, 11.686576], [1.949982, 1.156547, 10.894146], [-0.010693, 2.912565, 9.993246], [1.947882, 4.662689, 9.090618], [1.946861, 2.018331, 8.297195], [3.900658, 3.807725, 7.366923], [-0.008891, 1.122974, 6.34332], [1.943069, 2.834844, 5.811], [1.954579, 5.389942, 15.372012], [3.746952, 6.869795, 16.700614], [1.967872, 8.772881, 17.199842], [1.961136, 6.051235, 18.403308], [3.917698, 7.882164, 19.141187], [-0.011172, 5.255578, 20.071543], [3.886055, 5.916271, 0.944154], [5.847356, 7.6991, 1.788543], [5.846555, 5.06088, 2.785211], [3.888113, 6.791642, 3.406103], [3.893672, 4.278724, 4.570196], [3.918735, 7.369191, 14.266796], [5.861233, 9.066124, 13.629326], [1.951767, 6.376494, 12.670604], [3.906754, 8.154509, 11.734787], [3.911024, 5.530324, 10.902611], [1.948502, 7.270867, 10.02265], [3.902308, 9.024822, 9.106307], [3.901733, 6.385479, 8.305525], [5.856723, 8.175531, 7.38252], [1.946619, 5.495067, 6.337058], [3.897476, 7.218853, 5.834183], [3.833113, 1.264785, 15.362957], [5.871009, 2.739838, 16.674766], [3.908493, 4.342314, 17.372504], [3.919408, 1.697865, 18.219825], [5.872318, 3.484236, 19.196831], [1.963839, 0.861028, 19.983816], [5.848033, 1.514587, 0.877218], [-0.021024, 3.344915, 1.82693], [-0.019523, 0.677937, 2.740246], [5.838611, 2.399279, 3.374484], [5.844007, 8.653365, 4.560429], [5.860265, 2.963413, 14.208099], [-0.03218, 4.693797, 13.595374], [3.911765, 2.016033, 12.615984], [5.858856, 3.800326, 11.705569], [5.85778, 1.150532, 10.892564], [3.908619, 2.912423, 9.993054], [5.85639, 4.663028, 9.086972], [5.85662, 2.017102, 8.290369], [-0.008753, 3.80839, 7.367886], [3.898604, 1.126935, 6.350107], [5.854539, 2.834264, 5.807471], [5.866469, 5.546069, 15.47427], [0.174829, 6.879745, 16.701294], [5.861805, 8.655833, 16.819482], [5.870556, 6.087299, 18.266138], [0.008927, 7.882893, 19.142086], [3.938474, 5.255008, 20.07079], [-0.022353, 5.920994, 0.889106], [1.926792, 7.69912, 1.789119], [1.931464, 5.06116, 2.784986], [-0.02069, 6.785752, 3.389013], [-0.01294, 4.28385, 4.575247], [-0.014789, 7.367392, 14.266273], [1.952389, 9.039473, 13.574701], [5.859417, 6.397856, 12.671307], [-0.005854, 8.154955, 11.735225], [-0.011363, 5.531333, 10.901333], [5.85772, 7.274341, 10.016845], [-0.006059, 9.025296, 9.10715], [-0.006325, 6.386105, 8.301054], [1.943343, 8.175992, 7.386277], [5.85103, 5.495845, 6.333194], [-0.00817, 7.21252, 5.821982]]}}, {"cell": "Σ5(210) tilt boundary with one Y", "site": "in place of one Pd, 0.0 Å from site 4, 12 neighbours at 2.90–2.98 Å and the next at 3.83", "energy_from_the_grain_eV": -0.711, "k_mesh": [4, 4, 2], "energy_eV": -611614.2541161522, "stress_GPa": [[1.3474, -0.0089, 0.0625], [-0.0089, 1.2927, -0.0424], [0.0625, -0.0424, -1.6076]], "total_site_moment_bohr_magnetons": 0.0, "start_made_by": "relaxation in the learned potential PET-OMat", "start_angstrom": {"symbols": ["Pd", "Pd", "Pd", "Pd", "Pd", "Pd", "Pd", "Pd", "Pd", "Pd", "Pd", "Pd", "Pd", "Pd", "Pd", "Pd", "Pd", "Pd", "Pd", "Pd", "Pd", "Pd", "Pd", "Pd", "Pd", "Pd", "Pd", "Pd", "Pd", "Pd", "Pd", "Pd", "Pd", "Pd", "Pd", "Pd", "Pd", "Pd", "Pd", "Pd", "Pd", "Pd", "Pd", "Pd", "Pd", "Pd", "Pd", "Pd", "Pd", "Pd", "Pd", "Pd", "Pd", "Pd", "Pd", "Pd", "Pd", "Pd", "Pd", "Pd", "Pd", "Pd", "Pd", "Pd", "Pd", "Pd", "Y", "Pd", "Pd", "Pd", "Pd", "Pd", "Pd", "Pd", "Pd", "Pd", "Pd", "Pd", "Pd", "Pd", "Pd", "Pd", "Pd", "Pd", "Pd", "Pd", "Pd", "Pd"], "cell": [[7.8162, 0.0, 0.0], [0.0, 8.738777, 0.0], [-1.921483, 1.092347, 19.982565]], "positions": [[-0.007355, 1.093713, 15.442853], [1.962255, 2.826377, 16.676641], [0.01865, 4.523831, 17.355142], [0.002296, 1.8613, 18.256844], [1.963414, 3.642265, 19.210483], [5.872468, 1.030391, 20.009349], [1.918519, 1.680078, 0.889995], [3.887234, 3.489612, 1.812549], [3.888371, 0.828823, 2.74816], [1.934122, 2.54552, 3.368941], [1.94092, 8.714129, 4.573652], [1.951506, 2.81947, 14.207342], [3.893528, 4.516795, 13.533305], [-0.007506, 1.856758, 12.627473], [1.950598, 3.632435, 11.67192], [1.950146, 1.020492, 10.879299], [-0.015299, 2.773251, 9.988288], [1.948644, 4.530421, 9.085705], [1.947839, 1.902866, 8.287397], [3.900841, 3.70444, 7.364666], [-0.0092, 1.04577, 6.368981], [1.944517, 2.75906, 5.812032], [1.956906, 5.450806, 15.441002], [3.850469, 7.181548, 16.690797], [1.960532, 8.952239, 17.305362], [1.961719, 6.224759, 18.290107], [3.918955, 8.034051, 19.177325], [0.008338, 5.407328, 20.046365], [3.88629, 6.057956, 0.892505], [5.844459, 7.856998, 1.801631], [5.842584, 5.200107, 2.768454], [3.887521, 6.921492, 3.365598], [3.89268, 4.340742, 4.579037], [3.843406, 7.175184, 14.18625], [5.860826, 8.840553, 13.626283], [1.951929, 6.224419, 12.590786], [3.906865, 8.02557, 11.699083], [3.905966, 5.397587, 10.858908], [1.949506, 7.151845, 9.981535], [3.904272, 8.902093, 9.09124], [3.900948, 6.274062, 8.272925], [5.852749, 8.079318, 7.353294], [1.943829, 5.413075, 6.367703], [3.896289, 7.130694, 5.805222], [3.920943, 1.091706, 15.442888], [5.868826, 2.771773, 16.689851], [3.904183, 4.523783, 17.357843], [3.921999, 1.860737, 18.257112], [5.872039, 3.671897, 19.172692], [1.964611, 1.031879, 20.027423], [5.854508, 1.679999, 0.890016], [-0.020776, 3.49113, 1.811702], [-0.019418, 0.827371, 2.753863], [5.841413, 2.545259, 3.368381], [5.845883, 8.712223, 4.572182], [5.860039, 2.767711, 14.191803], [0.01138, 4.517086, 13.532785], [3.91069, 1.857167, 12.628365], [5.858764, 3.660898, 11.707403], [5.858262, 1.022031, 10.893739], [3.914151, 2.773155, 9.988682], [5.856338, 4.533589, 9.086203], [5.855835, 1.900955, 8.28412], [-0.008906, 3.703841, 7.364909], [3.897884, 1.044816, 6.369963], [5.85126, 2.758722, 5.810339], [5.863488, 5.458187, 15.441251], [0.070902, 7.181354, 16.690543], [5.868734, 8.845465, 17.263367], [5.869959, 6.251379, 18.274992], [0.00847, 8.034227, 19.177024], [3.92051, 5.407448, 20.047344], [-0.021362, 6.062216, 0.905475], [1.929696, 7.857195, 1.801692], [1.934307, 5.200385, 2.767581], [-0.020508, 6.919021, 3.3761], [-0.014151, 4.336939, 4.579455], [0.061323, 7.175583, 14.185546], [1.952855, 8.94666, 13.587782], [5.85935, 6.247471, 12.606685], [-0.005495, 8.02516, 11.698634], [-0.005769, 5.397179, 10.859662], [5.857446, 7.157251, 9.96908], [-0.007661, 8.901866, 9.090099], [-0.005585, 6.273784, 8.274239], [1.947164, 8.078669, 7.361942], [5.85331, 5.413908, 6.365383], [-0.008125, 7.133527, 5.810905]]}, "relaxed_by_dft_angstrom": {"symbols": ["Pd", "Pd", "Pd", "Pd", "Pd", "Pd", "Pd", "Pd", "Pd", "Pd", "Pd", "Pd", "Pd", "Pd", "Pd", "Pd", "Pd", "Pd", "Pd", "Pd", "Pd", "Pd", "Pd", "Pd", "Pd", "Pd", "Pd", "Pd", "Pd", "Pd", "Pd", "Pd", "Pd", "Pd", "Pd", "Pd", "Pd", "Pd", "Pd", "Pd", "Pd", "Pd", "Pd", "Pd", "Pd", "Pd", "Pd", "Pd", "Pd", "Pd", "Pd", "Pd", "Pd", "Pd", "Pd", "Pd", "Pd", "Pd", "Pd", "Pd", "Pd", "Pd", "Pd", "Pd", "Pd", "Pd", "Y", "Pd", "Pd", "Pd", "Pd", "Pd", "Pd", "Pd", "Pd", "Pd", "Pd", "Pd", "Pd", "Pd", "Pd", "Pd", "Pd", "Pd", "Pd", "Pd", "Pd", "Pd"], "cell": [[7.8162, 0.0, 0.0], [0.0, 8.738777, 0.0], [-1.921483, 1.092347, 19.982565]], "positions": [[0.001093, 1.099704, 15.444219], [1.962064, 2.82696, 16.677555], [0.019861, 4.52299, 17.352267], [0.002595, 1.86218, 18.259006], [1.962873, 3.642201, 19.211966], [5.872065, 1.029122, 20.008487], [1.916974, 1.679517, 0.8902], [3.887083, 3.487358, 1.814399], [3.888629, 0.825605, 2.757829], [1.931839, 2.541711, 3.369112], [1.941189, 8.711686, 4.571562], [1.951107, 2.816403, 14.202244], [3.89217, 4.513045, 13.541278], [-0.008516, 1.850252, 12.626736], [1.950228, 3.625362, 11.667287], [1.949502, 1.011936, 10.878778], [-0.016518, 2.772712, 9.98997], [1.948202, 4.538267, 9.082683], [1.948196, 1.911742, 8.289824], [3.902917, 3.711345, 7.367623], [-0.008013, 1.047382, 6.355624], [1.945707, 2.764453, 5.816985], [1.956442, 5.433701, 15.439065], [3.845469, 7.187217, 16.687747], [1.960788, 8.954935, 17.311008], [1.962044, 6.219977, 18.289215], [3.919147, 8.03348, 19.176614], [0.007531, 5.406116, 20.045522], [3.886385, 6.056479, 0.891407], [5.844947, 7.856686, 1.802498], [5.842016, 5.196945, 2.776053], [3.887902, 6.918347, 3.364074], [3.892651, 4.338593, 4.576692], [3.837235, 7.177819, 14.181838], [5.860091, 8.840604, 13.633579], [1.951197, 6.213417, 12.58815], [3.907055, 8.018236, 11.693818], [3.906422, 5.387914, 10.862617], [1.948944, 7.151591, 9.983161], [3.904666, 8.912112, 9.086985], [3.901414, 6.283179, 8.277026], [5.853235, 8.085238, 7.35687], [1.944495, 5.415532, 6.361296], [3.896445, 7.132353, 5.80929], [3.911738, 1.100095, 15.444502], [5.870033, 2.774732, 16.687599], [3.902784, 4.522699, 17.353043], [3.921968, 1.861728, 18.259093], [5.871648, 3.672783, 19.173869], [1.963865, 1.032134, 20.03307], [5.854801, 1.679715, 0.889435], [-0.020834, 3.492414, 1.81235], [-0.019399, 0.823323, 2.760067], [5.843229, 2.540583, 3.367517], [5.847332, 8.707885, 4.572471], [5.859598, 2.767469, 14.191425], [0.011445, 4.512771, 13.540114], [3.910352, 1.851084, 12.62675], [5.858057, 3.653734, 11.702825], [5.857579, 1.013503, 10.898737], [3.914308, 2.772776, 9.9901], [5.856056, 4.54348, 9.083443], [5.855536, 1.908945, 8.286935], [-0.009929, 3.710743, 7.368398], [3.898532, 1.046967, 6.354155], [5.853855, 2.763583, 5.813378], [5.864691, 5.468431, 15.441517], [0.077398, 7.186933, 16.687486], [5.869259, 8.849334, 17.262725], [5.870472, 6.250693, 18.271074], [0.00766, 8.033558, 19.176491], [3.920366, 5.406276, 20.045723], [-0.022403, 6.060127, 0.901176], [1.929475, 7.856342, 1.802002], [1.93562, 5.197694, 2.773682], [-0.020536, 6.914843, 3.373079], [-0.012028, 4.33923, 4.579918], [0.06634, 7.177962, 14.181429], [1.952452, 8.945932, 13.591664], [5.85877, 6.242362, 12.607495], [-0.00719, 8.018043, 11.693333], [-0.007404, 5.387785, 10.863098], [5.856779, 7.156193, 9.972722], [-0.0084, 8.912166, 9.086387], [-0.006066, 6.283323, 8.27827], [1.947757, 8.086161, 7.365452], [5.854146, 5.417281, 6.351296], [-0.005166, 7.136604, 5.814018]]}}, {"cell": "clean Σ9(221) tilt boundary", "k_mesh": [4, 4, 2], "energy_eV": -670623.1949823946, "stress_GPa": [[1.4037, -0.0, 0.0], [-0.0, 0.1951, 0.0384], [0.0, 0.0384, -0.5038]], "total_site_moment_bohr_magnetons": 0.0, "start_made_by": "relaxation in the learned potential PET-OMat", "start_angstrom": {"symbols": ["Pd", "Pd", "Pd", "Pd", "Pd", "Pd", "Pd", "Pd", "Pd", "Pd", "Pd", "Pd", "Pd", "Pd", "Pd", "Pd", "Pd", "Pd", "Pd", "Pd", "Pd", "Pd", "Pd", "Pd", "Pd", "Pd", "Pd", "Pd", "Pd", "Pd", "Pd", "Pd", "Pd", "Pd", "Pd", "Pd", "Pd", "Pd", "Pd", "Pd", "Pd", "Pd", "Pd", "Pd", "Pd", "Pd", "Pd", "Pd", "Pd", "Pd", "Pd", "Pd", "Pd", "Pd", "Pd", "Pd", "Pd", "Pd", "Pd", "Pd", "Pd", "Pd", "Pd", "Pd", "Pd", "Pd", "Pd", "Pd", "Pd", "Pd", "Pd", "Pd", "Pd", "Pd", "Pd", "Pd", "Pd", "Pd", "Pd", "Pd", "Pd", "Pd", "Pd", "Pd", "Pd", "Pd", "Pd", "Pd", "Pd", "Pd", "Pd", "Pd", "Pd", "Pd", "Pd", "Pd"], "cell": [[8.290332, -0.0, -0.0], [0.0, 8.290332, -0.0], [-0.0, -0.829033, 21.45435]], "positions": [[0.69527, 4.89909, 16.166344], [2.076992, 0.810396, 17.327598], [0.69527, 3.049759, 17.936848], [2.076992, 5.432188, 18.452861], [0.69527, -0.615009, 19.150473], [2.076992, 1.679706, 19.903802], [0.69527, 4.024888, 20.475578], [2.076992, 6.334565, 21.094363], [0.69527, 1.134048, 0.386601], [2.076992, 3.443725, 1.005386], [0.69527, 5.788907, 1.577162], [2.076992, 8.083622, 2.330491], [0.69527, 2.036425, 3.028103], [2.076992, 4.418855, 3.544117], [0.69527, 6.658217, 4.153366], [2.076992, 2.569524, 5.31462], [2.076992, 7.167087, 15.620691], [0.69527, 1.235042, 15.027738], [2.076992, 3.478372, 14.340976], [0.69527, 5.801239, 13.632337], [2.076992, -0.168265, 13.031997], [0.69527, 2.124905, 12.386437], [2.076992, 4.421318, 11.703993], [0.69527, 6.730437, 11.05559], [2.076992, 0.738176, 10.425375], [0.69527, 3.047296, 9.776971], [2.076992, 5.343708, 9.094527], [0.69527, 7.636878, 8.448967], [2.076992, 1.667375, 7.848627], [0.69527, 3.990242, 7.139988], [2.076992, 6.233572, 6.453226], [0.69527, 0.301526, 5.860273], [3.458714, 4.89909, 16.166344], [4.840436, 0.810396, 17.327598], [3.458714, 3.049759, 17.936848], [4.840436, 5.432188, 18.452861], [3.458714, -0.615009, 19.150473], [4.840436, 1.679706, 19.903802], [3.458714, 4.024888, 20.475578], [4.840436, 6.334565, 21.094363], [3.458714, 1.134048, 0.386601], [4.840436, 3.443725, 1.005386], [3.458714, 5.788907, 1.577162], [4.840436, 8.083622, 2.330491], [3.458714, 2.036425, 3.028103], [4.840436, 4.418855, 3.544117], [3.458714, 6.658217, 4.153366], [4.840436, 2.569524, 5.31462], [4.840436, 7.167087, 15.620691], [3.458714, 1.235042, 15.027738], [4.840436, 3.478372, 14.340976], [3.458714, 5.801239, 13.632337], [4.840436, -0.168265, 13.031997], [3.458714, 2.124905, 12.386437], [4.840436, 4.421318, 11.703993], [3.458714, 6.730437, 11.05559], [4.840436, 0.738176, 10.425375], [3.458714, 3.047296, 9.776971], [4.840436, 5.343708, 9.094527], [3.458714, 7.636878, 8.448967], [4.840436, 1.667375, 7.848627], [3.458714, 3.990242, 7.139988], [4.840436, 6.233572, 6.453226], [3.458714, 0.301526, 5.860273], [6.222158, 4.89909, 16.166344], [7.60388, 0.810396, 17.327598], [6.222158, 3.049759, 17.936848], [7.60388, 5.432188, 18.452861], [6.222158, -0.615009, 19.150473], [7.60388, 1.679706, 19.903802], [6.222158, 4.024888, 20.475578], [7.60388, 6.334565, 21.094363], [6.222158, 1.134048, 0.386601], [7.60388, 3.443725, 1.005386], [6.222158, 5.788907, 1.577162], [7.60388, 8.083622, 2.330491], [6.222158, 2.036425, 3.028103], [7.60388, 4.418855, 3.544117], [6.222158, 6.658217, 4.153366], [7.60388, 2.569524, 5.31462], [7.60388, 7.167087, 15.620691], [6.222158, 1.235042, 15.027738], [7.60388, 3.478372, 14.340976], [6.222158, 5.801239, 13.632337], [7.60388, -0.168265, 13.031997], [6.222158, 2.124905, 12.386437], [7.60388, 4.421318, 11.703993], [6.222158, 6.730437, 11.05559], [7.60388, 0.738176, 10.425375], [6.222158, 3.047296, 9.776971], [7.60388, 5.343708, 9.094527], [6.222158, 7.636878, 8.448967], [7.60388, 1.667375, 7.848627], [6.222158, 3.990242, 7.139988], [7.60388, 6.233572, 6.453226], [6.222158, 0.301526, 5.860273]]}, "relaxed_by_dft_angstrom": {"symbols": ["Pd", "Pd", "Pd", "Pd", "Pd", "Pd", "Pd", "Pd", "Pd", "Pd", "Pd", "Pd", "Pd", "Pd", "Pd", "Pd", "Pd", "Pd", "Pd", "Pd", "Pd", "Pd", "Pd", "Pd", "Pd", "Pd", "Pd", "Pd", "Pd", "Pd", "Pd", "Pd", "Pd", "Pd", "Pd", "Pd", "Pd", "Pd", "Pd", "Pd", "Pd", "Pd", "Pd", "Pd", "Pd", "Pd", "Pd", "Pd", "Pd", "Pd", "Pd", "Pd", "Pd", "Pd", "Pd", "Pd", "Pd", "Pd", "Pd", "Pd", "Pd", "Pd", "Pd", "Pd", "Pd", "Pd", "Pd", "Pd", "Pd", "Pd", "Pd", "Pd", "Pd", "Pd", "Pd", "Pd", "Pd", "Pd", "Pd", "Pd", "Pd", "Pd", "Pd", "Pd", "Pd", "Pd", "Pd", "Pd", "Pd", "Pd", "Pd", "Pd", "Pd", "Pd", "Pd", "Pd"], "cell": [[8.290332, 0.0, 0.0], [0.0, 8.290332, 0.0], [0.0, -0.829033, 21.45435]], "positions": [[0.69527, 4.89909, 16.166344], [2.076992, 0.810396, 17.327598], [0.69527, 3.049759, 17.936848], [2.076992, 5.432188, 18.452861], [0.69527, -0.615009, 19.150473], [2.076992, 1.679706, 19.903802], [0.69527, 4.024888, 20.475578], [2.076992, 6.334565, 21.094363], [0.69527, 1.134048, 0.386601], [2.076992, 3.443725, 1.005386], [0.69527, 5.788907, 1.577162], [2.076992, 8.083622, 2.330491], [0.69527, 2.036425, 3.028103], [2.076992, 4.418855, 3.544117], [0.69527, 6.658217, 4.153366], [2.076992, 2.569524, 5.31462], [2.076992, 7.167087, 15.620691], [0.69527, 1.235042, 15.027738], [2.076992, 3.478372, 14.340976], [0.69527, 5.801239, 13.632337], [2.076992, -0.168265, 13.031997], [0.69527, 2.124905, 12.386437], [2.076992, 4.421318, 11.703993], [0.69527, 6.730437, 11.05559], [2.076992, 0.738176, 10.425375], [0.69527, 3.047296, 9.776971], [2.076992, 5.343708, 9.094527], [0.69527, 7.636878, 8.448967], [2.076992, 1.667375, 7.848627], [0.69527, 3.990242, 7.139988], [2.076992, 6.233572, 6.453226], [0.69527, 0.301526, 5.860273], [3.458714, 4.89909, 16.166344], [4.840436, 0.810396, 17.327598], [3.458714, 3.049759, 17.936848], [4.840436, 5.432188, 18.452861], [3.458714, -0.615009, 19.150473], [4.840436, 1.679706, 19.903802], [3.458714, 4.024888, 20.475578], [4.840436, 6.334565, 21.094363], [3.458714, 1.134048, 0.386601], [4.840436, 3.443725, 1.005386], [3.458714, 5.788907, 1.577162], [4.840436, 8.083622, 2.330491], [3.458714, 2.036425, 3.028103], [4.840436, 4.418855, 3.544117], [3.458714, 6.658217, 4.153366], [4.840436, 2.569524, 5.31462], [4.840436, 7.167087, 15.620691], [3.458714, 1.235042, 15.027738], [4.840436, 3.478372, 14.340976], [3.458714, 5.801239, 13.632337], [4.840436, -0.168265, 13.031997], [3.458714, 2.124905, 12.386437], [4.840436, 4.421318, 11.703993], [3.458714, 6.730437, 11.05559], [4.840436, 0.738176, 10.425375], [3.458714, 3.047296, 9.776971], [4.840436, 5.343708, 9.094527], [3.458714, 7.636878, 8.448967], [4.840436, 1.667375, 7.848627], [3.458714, 3.990242, 7.139988], [4.840436, 6.233572, 6.453226], [3.458714, 0.301526, 5.860273], [6.222158, 4.89909, 16.166344], [7.60388, 0.810396, 17.327598], [6.222158, 3.049759, 17.936848], [7.60388, 5.432188, 18.452861], [6.222158, -0.615009, 19.150473], [7.60388, 1.679706, 19.903802], [6.222158, 4.024888, 20.475578], [7.60388, 6.334565, 21.094363], [6.222158, 1.134048, 0.386601], [7.60388, 3.443725, 1.005386], [6.222158, 5.788907, 1.577162], [7.60388, 8.083622, 2.330491], [6.222158, 2.036425, 3.028103], [7.60388, 4.418855, 3.544117], [6.222158, 6.658217, 4.153366], [7.60388, 2.569524, 5.31462], [7.60388, 7.167087, 15.620691], [6.222158, 1.235042, 15.027738], [7.60388, 3.478372, 14.340976], [6.222158, 5.801239, 13.632337], [7.60388, -0.168265, 13.031997], [6.222158, 2.124905, 12.386437], [7.60388, 4.421318, 11.703993], [6.222158, 6.730437, 11.05559], [7.60388, 0.738176, 10.425375], [6.222158, 3.047296, 9.776971], [7.60388, 5.343708, 9.094527], [6.222158, 7.636878, 8.448967], [7.60388, 1.667375, 7.848627], [6.222158, 3.990242, 7.139988], [7.60388, 6.233572, 6.453226], [6.222158, 0.301526, 5.860273]]}}, {"cell": "Σ9(221) tilt boundary with one Y", "site": "in place of one Pd, 0.4 Å from site 3, with like sites only 2.76 Å apart, 11 neighbours at 2.63–3.09 Å and the next at 3.45", "energy_from_the_grain_eV": -0.55, "k_mesh": [4, 4, 2], "energy_eV": -667501.2371097862, "stress_GPa": [[0.4706, -0.0, -0.0], [-0.0, -0.7616, -0.2311], [-0.0, -0.2311, -1.3495]], "total_site_moment_bohr_magnetons": 0.0, "start_made_by": "relaxation in the learned potential PET-OMat", "start_angstrom": {"symbols": ["Pd", "Pd", "Pd", "Pd", "Pd", "Pd", "Pd", "Pd", "Pd", "Pd", "Pd", "Pd", "Pd", "Pd", "Pd", "Pd", "Pd", "Pd", "Pd", "Pd", "Pd", "Pd", "Pd", "Pd", "Pd", "Pd", "Pd", "Pd", "Pd", "Pd", "Pd", "Pd", "Pd", "Pd", "Pd", "Pd", "Pd", "Pd", "Pd", "Pd", "Pd", "Pd", "Pd", "Pd", "Pd", "Pd", "Pd", "Pd", "Pd", "Pd", "Pd", "Pd", "Pd", "Pd", "Pd", "Pd", "Pd", "Pd", "Pd", "Pd", "Pd", "Pd", "Pd", "Pd", "Pd", "Pd", "Pd", "Pd", "Pd", "Pd", "Pd", "Pd", "Pd", "Pd", "Pd", "Pd", "Pd", "Pd", "Pd", "Pd", "Y", "Pd", "Pd", "Pd", "Pd", "Pd", "Pd", "Pd", "Pd", "Pd", "Pd", "Pd", "Pd", "Pd", "Pd", "Pd"], "cell": [[8.290332, 0.0, 0.0], [0.0, 8.290332, 0.0], [0.0, -0.829033, 21.45435]], "positions": [[0.72801, 4.720181, 16.138415], [2.064303, 0.871427, 17.308618], [0.758739, 3.127439, 18.100418], [2.080335, 5.531472, 18.38519], [0.673467, -0.554177, 19.10091], [2.085221, 1.694381, 19.946666], [0.707265, 4.084689, 20.544611], [2.076845, 6.388631, 21.070378], [0.697991, 1.160534, 0.408478], [2.082684, 3.472591, 1.028675], [0.695624, 5.835754, 1.592794], [2.077823, 8.110671, 2.341328], [0.697291, 2.059123, 3.047025], [2.078908, 4.441337, 3.5512], [0.696447, 6.676709, 4.157146], [2.077638, 2.585201, 5.31825], [2.092871, 7.113337, 15.659631], [0.705235, 1.205172, 15.001529], [2.095994, 3.442111, 14.247817], [0.690334, 5.773608, 13.662296], [2.072195, -0.212266, 13.045364], [0.69358, 2.06792, 12.354254], [2.079513, 4.394394, 11.672619], [0.694726, 6.710297, 11.072529], [2.076016, 0.704432, 10.40175], [0.694083, 3.024138, 9.766929], [2.07669, 5.334687, 9.09102], [0.695808, 7.619431, 8.440093], [2.076793, 1.656282, 7.835233], [0.695677, 3.990501, 7.145838], [2.078321, 6.230878, 6.444882], [0.69719, 0.309472, 5.856234], [3.459658, 4.802766, 16.117507], [4.855013, 0.871427, 17.308618], [3.459658, 3.082484, 17.990253], [4.838981, 5.531472, 18.38519], [3.459658, -0.551363, 19.132049], [4.834095, 1.694381, 19.946666], [3.459658, 4.083435, 20.471829], [4.842472, 6.388631, 21.070378], [3.459658, 1.155113, 0.409018], [4.836632, 3.472591, 1.028675], [3.459658, 5.826684, 1.566112], [4.841493, 8.110671, 2.341328], [3.459658, 2.0564, 3.041587], [4.840409, 4.441337, 3.5512], [3.459658, 6.671966, 4.14694], [4.841679, 2.585201, 5.31825], [4.826446, 7.113337, 15.659631], [3.459658, 1.203583, 15.007738], [4.823322, 3.442111, 14.247817], [3.459658, 5.78246, 13.615136], [4.847121, -0.212266, 13.045364], [3.459658, 2.067596, 12.334864], [4.839803, 4.394394, 11.672619], [3.459658, 6.714365, 11.044879], [4.8433, 0.704432, 10.40175], [3.459658, 3.021974, 9.749905], [4.842626, 5.334687, 9.09102], [3.459658, 7.623637, 8.429819], [4.842524, 1.656282, 7.835233], [3.459658, 3.991126, 7.137837], [4.840995, 6.230878, 6.444882], [3.459658, 0.309281, 5.845376], [6.191307, 4.720181, 16.138415], [7.604824, 1.098042, 17.337617], [6.160577, 3.127439, 18.100418], [7.604824, 5.427932, 18.463053], [6.245849, -0.554177, 19.10091], [7.604824, 1.717001, 19.970389], [6.212051, 4.084689, 20.544611], [7.604824, 6.396672, 21.081233], [6.221326, 1.160534, 0.408478], [7.604824, 3.475264, 1.050815], [6.223693, 5.835754, 1.592794], [7.604824, 8.11729, 2.346939], [6.222025, 2.059123, 3.047025], [7.604824, 4.442773, 3.570496], [6.222869, 6.676709, 4.157146], [7.604824, 2.579287, 5.325693], [7.604824, 7.100888, 16.013729], [6.214081, 1.205172, 15.001529], [7.604824, 3.431055, 14.289501], [6.228982, 5.773608, 13.662296], [7.604824, -0.218903, 13.080052], [6.225736, 2.06792, 12.354254], [7.604824, 4.396438, 11.704233], [6.22459, 6.710297, 11.072529], [7.604824, 0.702833, 10.405393], [6.225233, 3.024138, 9.766929], [7.604824, 5.333105, 9.105807], [6.223509, 7.619431, 8.440093], [7.604824, 1.655694, 7.841591], [6.223639, 3.990501, 7.145838], [7.604824, 6.229892, 6.451413], [6.222127, 0.309472, 5.856234]]}, "relaxed_by_dft_angstrom": {"symbols": ["Pd", "Pd", "Pd", "Pd", "Pd", "Pd", "Pd", "Pd", "Pd", "Pd", "Pd", "Pd", "Pd", "Pd", "Pd", "Pd", "Pd", "Pd", "Pd", "Pd", "Pd", "Pd", "Pd", "Pd", "Pd", "Pd", "Pd", "Pd", "Pd", "Pd", "Pd", "Pd", "Pd", "Pd", "Pd", "Pd", "Pd", "Pd", "Pd", "Pd", "Pd", "Pd", "Pd", "Pd", "Pd", "Pd", "Pd", "Pd", "Pd", "Pd", "Pd", "Pd", "Pd", "Pd", "Pd", "Pd", "Pd", "Pd", "Pd", "Pd", "Pd", "Pd", "Pd", "Pd", "Pd", "Pd", "Pd", "Pd", "Pd", "Pd", "Pd", "Pd", "Pd", "Pd", "Pd", "Pd", "Pd", "Pd", "Pd", "Pd", "Y", "Pd", "Pd", "Pd", "Pd", "Pd", "Pd", "Pd", "Pd", "Pd", "Pd", "Pd", "Pd", "Pd", "Pd", "Pd"], "cell": [[8.290332, 0.0, 0.0], [0.0, 8.290332, 0.0], [0.0, -0.829033, 21.45435]], "positions": [[0.732774, 4.707415, 16.138035], [2.067181, 0.856411, 17.310045], [0.752547, 3.11403, 18.094518], [2.082613, 5.517581, 18.393159], [0.677259, -0.56129, 19.11443], [2.084252, 1.695527, 19.946479], [0.707062, 4.081233, 20.542304], [2.076968, 6.38433, 21.077742], [0.698263, 1.163802, 0.407], [2.082158, 3.475556, 1.034232], [0.695982, 5.835155, 1.59337], [2.078583, 8.12146, 2.334722], [0.697607, 2.069921, 3.052906], [2.077898, 4.45202, 3.562298], [0.697777, 6.697831, 4.149217], [2.078717, 2.583165, 5.32054], [2.08967, 7.116572, 15.644853], [0.708731, 1.206208, 15.004917], [2.098504, 3.447842, 14.238918], [0.689638, 5.774686, 13.658035], [2.072756, -0.206643, 13.03696], [0.692101, 2.073559, 12.354397], [2.07985, 4.397989, 11.66678], [0.692163, 6.706981, 11.06743], [2.075742, 0.705746, 10.409355], [0.693633, 3.021209, 9.762714], [2.075995, 5.332041, 9.083542], [0.695833, 7.615627, 8.443478], [2.07678, 1.652001, 7.838928], [0.695241, 3.988408, 7.14685], [2.077655, 6.230199, 6.434845], [0.696077, 0.312542, 5.865113], [3.459658, 4.814069, 16.118182], [4.852135, 0.856411, 17.310045], [3.459658, 3.07476, 17.983702], [4.836703, 5.517581, 18.393159], [3.459658, -0.558075, 19.134914], [4.835064, 1.695527, 19.946479], [3.459658, 4.077568, 20.470836], [4.842349, 6.38433, 21.077742], [3.459658, 1.157175, 0.401161], [4.837158, 3.475556, 1.034232], [3.459658, 5.8253, 1.566751], [4.840733, 8.12146, 2.334722], [3.459658, 2.072351, 3.041145], [4.841418, 4.45202, 3.562298], [3.459658, 6.69122, 4.138812], [4.8406, 2.583165, 5.32054], [4.829646, 7.116572, 15.644853], [3.459658, 1.205006, 15.004811], [4.820812, 3.447842, 14.238918], [3.459658, 5.787592, 13.606006], [4.846561, -0.206643, 13.03696], [3.459658, 2.074996, 12.333557], [4.839466, 4.397989, 11.66678], [3.459658, 6.712368, 11.035634], [4.843575, 0.705746, 10.409355], [3.459658, 3.021399, 9.74048], [4.843321, 5.332041, 9.083542], [3.459658, 7.619916, 8.43177], [4.842536, 1.652001, 7.838928], [3.459658, 3.990134, 7.135808], [4.841661, 6.230199, 6.434845], [3.459658, 0.310199, 5.85591], [6.186543, 4.707415, 16.138035], [7.604824, 1.066839, 17.348729], [6.166769, 3.11403, 18.094518], [7.604824, 5.424209, 18.462773], [6.242058, -0.56129, 19.11443], [7.604824, 1.718729, 19.983414], [6.212254, 4.081233, 20.542304], [7.604824, 6.391757, 21.091798], [6.221053, 1.163802, 0.407], [7.604824, 3.47857, 1.059933], [6.223334, 5.835155, 1.59337], [7.604824, 8.127199, 2.342874], [6.221709, 2.069921, 3.052906], [7.604824, 4.456153, 3.580309], [6.22154, 6.697831, 4.149217], [7.604824, 2.582262, 5.328369], [7.604824, 7.088058, 16.014102], [6.210586, 1.206208, 15.004917], [7.604824, 3.424698, 14.290561], [6.229678, 5.774686, 13.658035], [7.604824, -0.214082, 13.082458], [6.227215, 2.073559, 12.354397], [7.604824, 4.396376, 11.708767], [6.227153, 6.706981, 11.06743], [7.604824, 0.703119, 10.414856], [6.225683, 3.021209, 9.762714], [7.604824, 5.328672, 9.102068], [6.223483, 7.615627, 8.443478], [7.604824, 1.651058, 7.846683], [6.224075, 3.988408, 7.14685], [7.604824, 6.22966, 6.441648], [6.223239, 0.312542, 5.865113]]}}, {"cell": "Σ9(221) tilt boundary with one Y", "site": "in place of one Pd, 0.4 Å from site 2, with like sites only 2.76 Å apart, 11 neighbours at 2.63–3.06 Å and the next at 3.48", "energy_from_the_grain_eV": -0.525, "k_mesh": [4, 4, 2], "energy_eV": -667501.2126105025, "stress_GPa": [[0.45, -0.0, -0.0], [-0.0, -0.868, 0.4446], [-0.0, 0.4446, -1.3466]], "total_site_moment_bohr_magnetons": 0.0, "start_made_by": "relaxation in the learned potential PET-OMat", "start_angstrom": {"symbols": ["Pd", "Pd", "Pd", "Pd", "Pd", "Pd", "Pd", "Pd", "Pd", "Pd", "Pd", "Pd", "Pd", "Pd", "Pd", "Pd", "Pd", "Pd", "Pd", "Pd", "Pd", "Pd", "Pd", "Pd", "Pd", "Pd", "Pd", "Pd", "Pd", "Pd", "Pd", "Pd", "Pd", "Pd", "Pd", "Pd", "Pd", "Pd", "Pd", "Pd", "Pd", "Pd", "Pd", "Pd", "Pd", "Pd", "Pd", "Pd", "Pd", "Pd", "Pd", "Pd", "Pd", "Pd", "Pd", "Pd", "Pd", "Pd", "Pd", "Pd", "Pd", "Pd", "Pd", "Pd", "Pd", "Pd", "Pd", "Pd", "Pd", "Pd", "Pd", "Pd", "Pd", "Pd", "Pd", "Pd", "Pd", "Y", "Pd", "Pd", "Pd", "Pd", "Pd", "Pd", "Pd", "Pd", "Pd", "Pd", "Pd", "Pd", "Pd", "Pd", "Pd", "Pd", "Pd", "Pd"], "cell": [[8.290332, 0.0, 0.0], [0.0, 8.290332, 0.0], [0.0, -0.829033, 21.45435]], "positions": [[0.694476, 4.906877, 16.167998], [2.075633, 0.857525, 17.306598], [0.696107, 3.090436, 17.949224], [2.076983, 5.478119, 18.440731], [0.693244, -0.562286, 19.132223], [2.077293, 1.737235, 19.884848], [0.694733, 4.070834, 20.496209], [2.078789, 6.385088, 21.058827], [0.69362, 1.214308, 0.348814], [2.071497, 3.512295, 1.020168], [0.690657, 5.832844, 1.610362], [2.097641, 8.142971, 2.227057], [0.70567, 2.087904, 2.990326], [2.092785, 4.490616, 3.59969], [0.733069, 6.870837, 4.113007], [2.063603, 2.491684, 5.289987], [2.077511, 7.171642, 15.632961], [0.696408, 1.220874, 15.015916], [2.077849, 3.468716, 14.353028], [0.695995, 5.784472, 13.642336], [2.079066, -0.196504, 13.031755], [0.697716, 2.103735, 12.405192], [2.078164, 4.395318, 11.713531], [0.695969, 6.679511, 11.064547], [2.081855, 0.702864, 10.449345], [0.698571, 3.016503, 9.800227], [2.078156, 5.277433, 9.067018], [0.705489, 7.56069, 8.5147], [2.084413, 1.64403, 7.897677], [0.675353, 3.912977, 7.087664], [2.081016, 6.118863, 6.38192], [0.755603, 0.214706, 6.047113], [3.459658, 4.910113, 16.159075], [4.843683, 0.857525, 17.306598], [3.459658, 3.08749, 17.933076], [4.842333, 5.478119, 18.440731], [3.459658, -0.560966, 19.115092], [4.842023, 1.737235, 19.884848], [3.459658, 4.068455, 20.464766], [4.840527, 6.385088, 21.058827], [3.459658, 1.21346, 0.329664], [4.847819, 3.512295, 1.020168], [3.459658, 5.823866, 1.562421], [4.821676, 8.142971, 2.227057], [3.459658, 2.093609, 2.996384], [4.826531, 4.490616, 3.59969], [3.459658, 6.781679, 4.097041], [4.855713, 2.491684, 5.289987], [4.841805, 7.171642, 15.632961], [3.459658, 1.221675, 15.012917], [4.841467, 3.468716, 14.353028], [3.459658, 5.78836, 13.632328], [4.84025, -0.196504, 13.031755], [3.459658, 2.105244, 12.399961], [4.841152, 4.395318, 11.713531], [3.459658, 6.686404, 11.041564], [4.837461, 0.702864, 10.449345], [3.459658, 3.018661, 9.800813], [4.84116, 5.277433, 9.067018], [3.459658, 7.566596, 8.447685], [4.834903, 1.64403, 7.897677], [3.459658, 3.910836, 7.117893], [4.838301, 6.118863, 6.38192], [3.459658, 0.262202, 5.934397], [6.22484, 4.906877, 16.167998], [7.604824, 0.858965, 17.311638], [6.223209, 3.090436, 17.949224], [7.604824, 5.472625, 18.458134], [6.226073, -0.562286, 19.132223], [7.604824, 1.738247, 19.889988], [6.224583, 4.070834, 20.496209], [7.604824, 6.383458, 21.091476], [6.225696, 1.214308, 0.348814], [7.604824, 3.520605, 1.062392], [6.228659, 5.832844, 1.610362], [7.604824, 8.153258, 2.267123], [6.213646, 2.087904, 2.990326], [7.604824, 4.506943, 3.957512], [6.186247, 6.870837, 4.113007], [7.604824, 2.2632, 5.325683], [7.604824, 7.171803, 15.641151], [6.222908, 1.220874, 15.015916], [7.604824, 3.466556, 14.357172], [6.223321, 5.784472, 13.642336], [7.604824, -0.198204, 13.043407], [6.2216, 2.103735, 12.405192], [7.604824, 4.389781, 11.717824], [6.223347, 6.679511, 11.064547], [7.604824, 0.700506, 10.470125], [6.220745, 3.016503, 9.800227], [7.604824, 5.269237, 9.071267], [6.213827, 7.56069, 8.5147], [7.604824, 1.621244, 7.928603], [6.243964, 3.912977, 7.087664], [7.604824, 6.20536, 6.43449], [6.163713, 0.214706, 6.047113]]}, "relaxed_by_dft_angstrom": {"symbols": ["Pd", "Pd", "Pd", "Pd", "Pd", "Pd", "Pd", "Pd", "Pd", "Pd", "Pd", "Pd", "Pd", "Pd", "Pd", "Pd", "Pd", "Pd", "Pd", "Pd", "Pd", "Pd", "Pd", "Pd", "Pd", "Pd", "Pd", "Pd", "Pd", "Pd", "Pd", "Pd", "Pd", "Pd", "Pd", "Pd", "Pd", "Pd", "Pd", "Pd", "Pd", "Pd", "Pd", "Pd", "Pd", "Pd", "Pd", "Pd", "Pd", "Pd", "Pd", "Pd", "Pd", "Pd", "Pd", "Pd", "Pd", "Pd", "Pd", "Pd", "Pd", "Pd", "Pd", "Pd", "Pd", "Pd", "Pd", "Pd", "Pd", "Pd", "Pd", "Pd", "Pd", "Pd", "Pd", "Pd", "Pd", "Y", "Pd", "Pd", "Pd", "Pd", "Pd", "Pd", "Pd", "Pd", "Pd", "Pd", "Pd", "Pd", "Pd", "Pd", "Pd", "Pd", "Pd", "Pd"], "cell": [[8.290332, 0.0, 0.0], [0.0, 8.290332, 0.0], [0.0, -0.829033, 21.45435]], "positions": [[0.693652, 4.915145, 16.170327], [2.075936, 0.838733, 17.309136], [0.696849, 3.079097, 17.937902], [2.077095, 5.468206, 18.439092], [0.692492, -0.569558, 19.135441], [2.076071, 1.738288, 19.88429], [0.69258, 4.066019, 20.495164], [2.079202, 6.377687, 21.053915], [0.691503, 1.213621, 0.341513], [2.072349, 3.509388, 1.022194], [0.692124, 5.835964, 1.608507], [2.09946, 8.143823, 2.214705], [0.709714, 2.092411, 2.993639], [2.089817, 4.492221, 3.598668], [0.736251, 6.891216, 4.11166], [2.067725, 2.493046, 5.289886], [2.077742, 7.170801, 15.617421], [0.696099, 1.222563, 15.024155], [2.077985, 3.471287, 14.360108], [0.696979, 5.784616, 13.635099], [2.078928, -0.194344, 13.026848], [0.697934, 2.108914, 12.416332], [2.078394, 4.393721, 11.715807], [0.696169, 6.674894, 11.05697], [2.081834, 0.708953, 10.460638], [0.698803, 3.017365, 9.800312], [2.077559, 5.276726, 9.061119], [0.705916, 7.562848, 8.520447], [2.083872, 1.639275, 7.900946], [0.67853, 3.911937, 7.097009], [2.083318, 6.122737, 6.380011], [0.748878, 0.223113, 6.048921], [3.459658, 4.915394, 16.160915], [4.84338, 0.838733, 17.309136], [3.459658, 3.077175, 17.924484], [4.842221, 5.468206, 18.439092], [3.459658, -0.566812, 19.11553], [4.843245, 1.738288, 19.88429], [3.459658, 4.06131, 20.462035], [4.840114, 6.377687, 21.053915], [3.459658, 1.211902, 0.320764], [4.846967, 3.509388, 1.022194], [3.459658, 5.821982, 1.55567], [4.819856, 8.143823, 2.214705], [3.459658, 2.096204, 2.993086], [4.829499, 4.492221, 3.598668], [3.459658, 6.78239, 4.092809], [4.851591, 2.493046, 5.289886], [4.841575, 7.170801, 15.617421], [3.459658, 1.222285, 15.019093], [4.841331, 3.471287, 14.360108], [3.459658, 5.788481, 13.624565], [4.840388, -0.194344, 13.026848], [3.459658, 2.110599, 12.407969], [4.840922, 4.393721, 11.715807], [3.459658, 6.68244, 11.032192], [4.837482, 0.708953, 10.460638], [3.459658, 3.021925, 9.795136], [4.841757, 5.276726, 9.061119], [3.459658, 7.568092, 8.453003], [4.835444, 1.639275, 7.900946], [3.459658, 3.908709, 7.117077], [4.835998, 6.122737, 6.380011], [3.459658, 0.261722, 5.937908], [6.225664, 4.915145, 16.170327], [7.604824, 0.839037, 17.316499], [6.222467, 3.079097, 17.937902], [7.604824, 5.457111, 18.461534], [6.226824, -0.569558, 19.135441], [7.604824, 1.741724, 19.890911], [6.226737, 4.066019, 20.495164], [7.604824, 6.379477, 21.098121], [6.227814, 1.213621, 0.341513], [7.604824, 3.518527, 1.072939], [6.227192, 5.835964, 1.608507], [7.604824, 8.165977, 2.267451], [6.209602, 2.092411, 2.993639], [7.604824, 4.523725, 3.95842], [6.183065, 6.891216, 4.11166], [7.604824, 2.286246, 5.332141], [7.604824, 7.172023, 15.624261], [6.223217, 1.222563, 15.024155], [7.604824, 3.469998, 14.365342], [6.222337, 5.784616, 13.635099], [7.604824, -0.19727, 13.039453], [6.221382, 2.108914, 12.416332], [7.604824, 4.387438, 11.723418], [6.223147, 6.674894, 11.05697], [7.604824, 0.706189, 10.484515], [6.220513, 3.017365, 9.800312], [7.604824, 5.270056, 9.073038], [6.2134, 7.562848, 8.520447], [7.604824, 1.616768, 7.94234], [6.240787, 3.911937, 7.097009], [7.604824, 6.205258, 6.436069], [6.170438, 0.223113, 6.048921]]}}, {"cell": "Σ9(221) tilt boundary with one Y", "site": "in place of one Pd, 0.1 Å from site 8, with like sites only 2.76 Å apart, 12 neighbours at 2.78–2.90 Å and the next at 3.80", "energy_from_the_grain_eV": -0.299, "k_mesh": [4, 4, 2], "energy_eV": -667500.983321517, "stress_GPa": [[0.2779, -0.0, -0.0], [-0.0, -0.7228, -0.1572], [-0.0, -0.1572, -1.4282]], "total_site_moment_bohr_magnetons": 0.0, "start_made_by": "relaxation in the learned potential PET-OMat", "start_angstrom": {"symbols": ["Pd", "Pd", "Pd", "Pd", "Pd", "Pd", "Y", "Pd", "Pd", "Pd", "Pd", "Pd", "Pd", "Pd", "Pd", "Pd", "Pd", "Pd", "Pd", "Pd", "Pd", "Pd", "Pd", "Pd", "Pd", "Pd", "Pd", "Pd", "Pd", "Pd", "Pd", "Pd", "Pd", "Pd", "Pd", "Pd", "Pd", "Pd", "Pd", "Pd", "Pd", "Pd", "Pd", "Pd", "Pd", "Pd", "Pd", "Pd", "Pd", "Pd", "Pd", "Pd", "Pd", "Pd", "Pd", "Pd", "Pd", "Pd", "Pd", "Pd", "Pd", "Pd", "Pd", "Pd", "Pd", "Pd", "Pd", "Pd", "Pd", "Pd", "Pd", "Pd", "Pd", "Pd", "Pd", "Pd", "Pd", "Pd", "Pd", "Pd", "Pd", "Pd", "Pd", "Pd", "Pd", "Pd", "Pd", "Pd", "Pd", "Pd", "Pd", "Pd", "Pd", "Pd", "Pd", "Pd"], "cell": [[8.290332, 0.0, 0.0], [0.0, 8.290332, 0.0], [0.0, -0.829033, 21.45435]], "positions": [[0.696214, 4.902898, 16.123874], [2.097559, 0.758391, 17.332191], [0.696214, 2.996245, 17.809045], [2.100154, 5.507644, 18.371952], [0.696214, -0.620329, 19.173924], [2.091259, 1.647518, 19.904178], [0.696214, 4.050117, 20.382185], [2.093349, 6.386606, 21.119321], [0.696214, 1.172883, 0.409564], [2.090067, 3.46175, 1.03564], [0.696214, 5.823067, 1.613089], [2.07698, 8.102919, 2.358864], [0.696214, 2.057199, 3.046435], [2.079652, 4.439323, 3.569467], [0.696214, 6.678123, 4.196525], [2.073825, 2.58571, 5.33351], [2.084604, 7.143176, 15.606956], [0.696214, 1.213538, 15.039225], [2.076362, 3.4545, 14.325383], [0.696214, 5.791867, 13.611469], [2.07739, -0.176284, 13.030333], [0.696214, 2.11226, 12.383608], [2.07916, 4.412431, 11.701168], [0.696214, 6.72833, 11.05561], [2.078018, 0.735639, 10.426455], [0.696214, 3.04688, 9.780149], [2.078569, 5.347391, 9.103947], [0.696214, 7.641909, 8.459561], [2.07914, 1.674165, 7.857954], [0.696214, 4.002974, 7.152361], [2.079562, 6.24639, 6.472193], [0.696214, 0.320043, 5.881251], [3.469761, 4.85238, 16.133715], [4.84138, 0.82522, 17.32882], [3.435914, 3.050368, 17.951035], [4.84138, 5.423241, 18.435137], [3.48764, -0.616282, 19.167378], [4.84138, 1.699796, 19.918337], [3.469862, 4.050825, 20.473065], [4.84138, 6.359826, 21.119744], [3.476966, 1.177262, 0.42992], [4.84138, 3.482422, 1.033378], [3.451216, 5.807911, 1.588477], [4.84138, 8.090401, 2.357891], [3.467867, 2.033421, 3.07652], [4.84138, 4.435662, 3.563358], [3.459695, 6.6689, 4.173818], [4.84138, 2.595936, 5.34206], [4.84138, 7.150583, 15.641825], [3.457962, 1.215694, 15.026638], [4.84138, 3.447001, 14.313818], [3.462637, 5.788767, 13.628187], [4.84138, -0.180479, 13.041042], [3.459048, 2.109474, 12.378263], [4.84138, 4.413923, 11.701288], [3.459645, 6.728367, 11.061316], [4.84138, 0.732798, 10.427762], [3.460455, 3.0467, 9.779413], [4.84138, 5.349256, 9.104276], [3.460089, 7.642075, 8.454841], [4.84138, 1.671542, 7.857337], [3.458523, 4.002766, 7.154078], [4.84138, 6.244815, 6.466455], [3.460529, 0.31788, 5.866146], [6.213, 4.85238, 16.133715], [7.585201, 0.758391, 17.332191], [6.246846, 3.050368, 17.951035], [7.582606, 5.507644, 18.371952], [6.19512, -0.616282, 19.167378], [7.591501, 1.647518, 19.904178], [6.212898, 4.050825, 20.473065], [7.589412, 6.386606, 21.119321], [6.205794, 1.177262, 0.42992], [7.592693, 3.46175, 1.03564], [6.231545, 5.807911, 1.588477], [7.605781, 8.102919, 2.358864], [6.214893, 2.033421, 3.07652], [7.603108, 4.439323, 3.569467], [6.223065, 6.6689, 4.173818], [7.608935, 2.58571, 5.33351], [7.598156, 7.143176, 15.606956], [6.224798, 1.215694, 15.026638], [7.606398, 3.4545, 14.325383], [6.220123, 5.788767, 13.628187], [7.60537, -0.176284, 13.030333], [6.223712, 2.109474, 12.378263], [7.6036, 4.412431, 11.701168], [6.223115, 6.728367, 11.061316], [7.604742, 0.735639, 10.426455], [6.222305, 3.0467, 9.779413], [7.604191, 5.347391, 9.103947], [6.222671, 7.642075, 8.454841], [7.60362, 1.674165, 7.857954], [6.224237, 4.002766, 7.154078], [7.603198, 6.24639, 6.472193], [6.222231, 0.31788, 5.866146]]}, "relaxed_by_dft_angstrom": {"symbols": ["Pd", "Pd", "Pd", "Pd", "Pd", "Pd", "Y", "Pd", "Pd", "Pd", "Pd", "Pd", "Pd", "Pd", "Pd", "Pd", "Pd", "Pd", "Pd", "Pd", "Pd", "Pd", "Pd", "Pd", "Pd", "Pd", "Pd", "Pd", "Pd", "Pd", "Pd", "Pd", "Pd", "Pd", "Pd", "Pd", "Pd", "Pd", "Pd", "Pd", "Pd", "Pd", "Pd", "Pd", "Pd", "Pd", "Pd", "Pd", "Pd", "Pd", "Pd", "Pd", "Pd", "Pd", "Pd", "Pd", "Pd", "Pd", "Pd", "Pd", "Pd", "Pd", "Pd", "Pd", "Pd", "Pd", "Pd", "Pd", "Pd", "Pd", "Pd", "Pd", "Pd", "Pd", "Pd", "Pd", "Pd", "Pd", "Pd", "Pd", "Pd", "Pd", "Pd", "Pd", "Pd", "Pd", "Pd", "Pd", "Pd", "Pd", "Pd", "Pd", "Pd", "Pd", "Pd", "Pd"], "cell": [[8.290332, 0.0, 0.0], [0.0, 8.290332, 0.0], [0.0, -0.829033, 21.45435]], "positions": [[0.696214, 4.909878, 16.124963], [2.095341, 0.740955, 17.337314], [0.696214, 2.986578, 17.797548], [2.104842, 5.501872, 18.365944], [0.696214, -0.624593, 19.181038], [2.092445, 1.647696, 19.907995], [0.696214, 4.047453, 20.376285], [2.093336, 6.3818, 21.123821], [0.696214, 1.172359, 0.408285], [2.090219, 3.464816, 1.041546], [0.696214, 5.815513, 1.607006], [2.075001, 8.110862, 2.350147], [0.696214, 2.069285, 3.047724], [2.081283, 4.450273, 3.575013], [0.696214, 6.695372, 4.186113], [2.072748, 2.586977, 5.334265], [2.086976, 7.14136, 15.593614], [0.696214, 1.210335, 15.044192], [2.074554, 3.453244, 14.328924], [0.696214, 5.793013, 13.60597], [2.077973, -0.175023, 13.024965], [0.696214, 2.116445, 12.389643], [2.079279, 4.411722, 11.704128], [0.696214, 6.724113, 11.045611], [2.078146, 0.740701, 10.436035], [0.696214, 3.047823, 9.777566], [2.078586, 5.343937, 9.096517], [0.696214, 7.640896, 8.463659], [2.078848, 1.673067, 7.863047], [0.696214, 4.002729, 7.152384], [2.079547, 6.247782, 6.463869], [0.696214, 0.32139, 5.891297], [3.467657, 4.848615, 16.132429], [4.84138, 0.805837, 17.335485], [3.440403, 3.038446, 17.950847], [4.84138, 5.415158, 18.428267], [3.486274, -0.62414, 19.174706], [4.84138, 1.693609, 19.922814], [3.47167, 4.047174, 20.471836], [4.84138, 6.355367, 21.123416], [3.475107, 1.180347, 0.427626], [4.84138, 3.48557, 1.037247], [3.453241, 5.809265, 1.58834], [4.84138, 8.095407, 2.350244], [3.469732, 2.042954, 3.080162], [4.84138, 4.447609, 3.568448], [3.457565, 6.689526, 4.168571], [4.84138, 2.597037, 5.343572], [4.84138, 7.144835, 15.632462], [3.458059, 1.213631, 15.034527], [4.84138, 3.44733, 14.314906], [3.463035, 5.789262, 13.622204], [4.84138, -0.179535, 13.035915], [3.45933, 2.112793, 12.38581], [4.84138, 4.413416, 11.702915], [3.459345, 6.72363, 11.050479], [4.84138, 0.737387, 10.437211], [3.46022, 3.047902, 9.777687], [4.84138, 5.346249, 9.096083], [3.460165, 7.640964, 8.459377], [4.84138, 1.671284, 7.86441], [3.458693, 4.002271, 7.153252], [4.84138, 6.246682, 6.456926], [3.460904, 0.323156, 5.877722], [6.215103, 4.848615, 16.132429], [7.587419, 0.740955, 17.337314], [6.242357, 3.038446, 17.950847], [7.577918, 5.501872, 18.365944], [6.196486, -0.62414, 19.174706], [7.590315, 1.647696, 19.907995], [6.21109, 4.047174, 20.471836], [7.589424, 6.3818, 21.123821], [6.207653, 1.180347, 0.427626], [7.592541, 3.464816, 1.041546], [6.229519, 5.809265, 1.58834], [7.607759, 8.110862, 2.350147], [6.213028, 2.042954, 3.080162], [7.601477, 4.450273, 3.575013], [6.225195, 6.689526, 4.168571], [7.610012, 2.586977, 5.334265], [7.595784, 7.14136, 15.593614], [6.224701, 1.213631, 15.034527], [7.608206, 3.453244, 14.328924], [6.219725, 5.789262, 13.622204], [7.604787, -0.175023, 13.024965], [6.22343, 2.112793, 12.38581], [7.603481, 4.411722, 11.704128], [6.223415, 6.72363, 11.050479], [7.604614, 0.740701, 10.436035], [6.22254, 3.047902, 9.777687], [7.604174, 5.343937, 9.096517], [6.222595, 7.640964, 8.459377], [7.603912, 1.673067, 7.863047], [6.224067, 4.002271, 7.153252], [7.603213, 6.247782, 6.463869], [6.221856, 0.323156, 5.877722]]}}, {"cell": "clean Σ5(100) twist boundary", "k_mesh": [4, 4, 2], "energy_eV": -698565.9906423743, "stress_GPa": [[2.1605, 0.0, -0.0], [0.0, 2.1605, -0.0], [-0.0, -0.0, -0.3227]], "total_site_moment_bohr_magnetons": 0.0, "start_made_by": "relaxation in the learned potential PET-OMat", "start_angstrom": {"symbols": ["Pd", "Pd", "Pd", "Pd", "Pd", "Pd", "Pd", "Pd", "Pd", "Pd", "Pd", "Pd", "Pd", "Pd", "Pd", "Pd", "Pd", "Pd", "Pd", "Pd", "Pd", "Pd", "Pd", "Pd", "Pd", "Pd", "Pd", "Pd", "Pd", "Pd", "Pd", "Pd", "Pd", "Pd", "Pd", "Pd", "Pd", "Pd", "Pd", "Pd", "Pd", "Pd", "Pd", "Pd", "Pd", "Pd", "Pd", "Pd", "Pd", "Pd", "Pd", "Pd", "Pd", "Pd", "Pd", "Pd", "Pd", "Pd", "Pd", "Pd", "Pd", "Pd", "Pd", "Pd", "Pd", "Pd", "Pd", "Pd", "Pd", "Pd", "Pd", "Pd", "Pd", "Pd", "Pd", "Pd", "Pd", "Pd", "Pd", "Pd", "Pd", "Pd", "Pd", "Pd", "Pd", "Pd", "Pd", "Pd", "Pd", "Pd", "Pd", "Pd", "Pd", "Pd", "Pd", "Pd", "Pd", "Pd", "Pd", "Pd"], "cell": [[8.290332, -2.763444, 0.0], [2.763444, 8.290332, 0.0], [0.0, 0.0, 20.149965]], "positions": [[8.56476, 2.975949, 16.29639], [3.108449, 2.921573, 16.29639], [2.983496, 5.668816, 16.29639], [0.290629, 0.087552, 16.29639], [8.57286, 0.150028, 16.052648], [9.954582, 4.295194, 18.255777], [4.441888, 4.322598, 18.193083], [7.218542, 1.517556, 18.193083], [1.636847, 1.545944, 18.193083], [1.650056, 4.267791, 18.193083], [0.291042, 0.158407, 0.010565], [8.57286, 0.150028, 0.010565], [8.564347, 2.905094, 0.010565], [3.037594, 2.921986, 0.010565], [3.054351, 5.668403, 0.010565], [1.636847, 1.545944, 1.978013], [1.650056, 4.267791, 1.978013], [9.954582, 4.295194, 1.915319], [4.441888, 4.322598, 1.978013], [7.218542, 1.517556, 1.978013], [3.108449, 2.921573, 3.874706], [2.983496, 5.668816, 3.874706], [5.817517, 2.850996, 3.874706], [8.57286, 0.150028, 4.118448], [8.56476, 2.975949, 3.874706], [8.25255, 2.039318, 13.949689], [2.171818, 3.233783, 13.949689], [9.954582, 4.295194, 14.193431], [6.683571, -0.170282, 13.949689], [0.602839, 1.024183, 13.949689], [1.945682, 5.154667, 12.052995], [4.146263, 3.435722, 12.052995], [6.331666, 1.813182, 12.052995], [8.57286, 0.150028, 11.990302], [8.050611, 4.013763, 12.052995], [6.626639, -0.1281, 10.085548], [0.560657, 0.967251, 10.085548], [8.294732, 2.09625, 10.085548], [2.22875, 3.191601, 10.085548], [9.954582, 4.295194, 10.085548], [8.57286, 0.150028, 8.180794], [2.523723, 1.250319, 8.118101], [1.945682, 5.154667, 8.118101], [4.146263, 3.435722, 8.118101], [6.331666, 1.813182, 8.118101], [2.171818, 3.233783, 6.221407], [9.954582, 4.295194, 5.977665], [6.683571, -0.170282, 6.221407], [0.602839, 1.024183, 6.221407], [8.25255, 2.039318, 6.221407], [3.037872, 0.212505, 16.29639], [8.635337, 5.685017, 16.29639], [5.74694, 0.141928, 16.29639], [5.817517, 2.850996, 16.29639], [5.809416, 5.676916, 16.052648], [4.427694, 1.53175, 18.255777], [7.205332, -1.20429, 18.193083], [4.455098, 7.044445, 18.193083], [7.163735, 4.309388, 18.193083], [4.4135, -1.259097, 18.193083], [5.81793, 2.921851, 0.010565], [5.809416, 5.676916, 0.010565], [3.037459, 0.14165, 0.010565], [8.564482, 5.68543, 0.010565], [5.817795, 0.141515, 0.010565], [7.163735, 4.309388, 1.978013], [4.4135, -1.259097, 1.978013], [4.427694, 1.53175, 1.915319], [7.205332, -1.20429, 1.978013], [4.455098, 7.044445, 1.978013], [8.635337, 5.685017, 3.874706], [5.74694, 0.141928, 3.874706], [0.290629, 0.087552, 3.874706], [5.809416, 5.676916, 4.118448], [3.037872, 0.212505, 3.874706], [2.725662, -0.724126, 13.949689], [7.698706, 5.997227, 13.949689], [4.427694, 1.53175, 14.193431], [3.920127, 5.356606, 13.949689], [6.129727, 3.787627, 13.949689], [4.709126, -0.372221, 12.052995], [6.909707, -2.091166, 12.052995], [3.568222, 7.34007, 12.052995], [5.809416, 5.676916, 11.990302], [2.523723, 1.250319, 12.052995], [3.863195, 5.398788, 10.085548], [6.087545, 3.730695, 10.085548], [2.767844, -0.667194, 10.085548], [7.755638, 5.955045, 10.085548], [4.427694, 1.53175, 10.085548], [5.809416, 5.676916, 8.180794], [8.050611, 4.013763, 8.118101], [4.709126, -0.372221, 8.118101], [6.909707, -2.091166, 8.118101], [3.568222, 7.34007, 8.118101], [7.698706, 5.997227, 6.221407], [4.427694, 1.53175, 5.977665], [3.920127, 5.356606, 6.221407], [6.129727, 3.787627, 6.221407], [2.725662, -0.724126, 6.221407]]}, "relaxed_by_dft_angstrom": {"symbols": ["Pd", "Pd", "Pd", "Pd", "Pd", "Pd", "Pd", "Pd", "Pd", "Pd", "Pd", "Pd", "Pd", "Pd", "Pd", "Pd", "Pd", "Pd", "Pd", "Pd", "Pd", "Pd", "Pd", "Pd", "Pd", "Pd", "Pd", "Pd", "Pd", "Pd", "Pd", "Pd", "Pd", "Pd", "Pd", "Pd", "Pd", "Pd", "Pd", "Pd", "Pd", "Pd", "Pd", "Pd", "Pd", "Pd", "Pd", "Pd", "Pd", "Pd", "Pd", "Pd", "Pd", "Pd", "Pd", "Pd", "Pd", "Pd", "Pd", "Pd", "Pd", "Pd", "Pd", "Pd", "Pd", "Pd", "Pd", "Pd", "Pd", "Pd", "Pd", "Pd", "Pd", "Pd", "Pd", "Pd", "Pd", "Pd", "Pd", "Pd", "Pd", "Pd", "Pd", "Pd", "Pd", "Pd", "Pd", "Pd", "Pd", "Pd", "Pd", "Pd", "Pd", "Pd", "Pd", "Pd", "Pd", "Pd", "Pd", "Pd"], "cell": [[8.290332, -2.763444, 0.0], [2.763444, 8.290332, 0.0], [0.0, 0.0, 20.149965]], "positions": [[8.561936, 2.984952, 16.293233], [3.117452, 2.924397, 16.293233], [2.974493, 5.665992, 16.293233], [0.293453, 0.078549, 16.293233], [8.57286, 0.150028, 16.050389], [9.954582, 4.295194, 18.257148], [4.439693, 4.324836, 18.194437], [7.22078, 1.519752, 18.194437], [1.634609, 1.543749, 18.194437], [1.652252, 4.265553, 18.194437], [0.287101, 0.160391, 0.010565], [8.57286, 0.150028, 0.010565], [8.568288, 2.90311, 0.010565], [3.03561, 2.918045, 0.010565], [3.056334, 5.672344, 0.010565], [1.634609, 1.543749, 1.976659], [1.652252, 4.265553, 1.976659], [9.954582, 4.295194, 1.913948], [4.439693, 4.324836, 1.976659], [7.22078, 1.519752, 1.976659], [3.117452, 2.924397, 3.877863], [2.974493, 5.665992, 3.877863], [5.820341, 2.841993, 3.877863], [8.57286, 0.150028, 4.120707], [8.561936, 2.984952, 3.877863], [8.244889, 2.03381, 13.952845], [2.16631, 3.241444, 13.952845], [9.954582, 4.295194, 14.19569], [6.689079, -0.177943, 13.952845], [0.6105, 1.029691, 13.952845], [1.948781, 5.15514, 12.051642], [4.143164, 3.435249, 12.051642], [6.331193, 1.816281, 12.051642], [8.57286, 0.150028, 11.988931], [8.051084, 4.010664, 12.051642], [6.627417, -0.123757, 10.085548], [0.556313, 0.968029, 10.085548], [8.299075, 2.095472, 10.085548], [2.227972, 3.187257, 10.085548], [9.954582, 4.295194, 10.085548], [8.57286, 0.150028, 8.182165], [2.524196, 1.24722, 8.119454], [1.948781, 5.15514, 8.119454], [4.143164, 3.435249, 8.119454], [6.331193, 1.816281, 8.119454], [2.16631, 3.241444, 6.21825], [9.954582, 4.295194, 5.975406], [6.689079, -0.177943, 6.21825], [0.6105, 1.029691, 6.21825], [8.244889, 2.03381, 6.21825], [3.035048, 0.221508, 16.293233], [8.64434, 5.687841, 16.293233], [5.737937, 0.139104, 16.293233], [5.820341, 2.841993, 16.293233], [5.809416, 5.676916, 16.050389], [4.427694, 1.53175, 18.257148], [7.203137, -1.202052, 18.194437], [4.457336, 7.04664, 18.194437], [7.161497, 4.307193, 18.194437], [4.415696, -1.261335, 18.194437], [5.813989, 2.923835, 0.010565], [5.809416, 5.676916, 0.010565], [3.0414, 0.139666, 0.010565], [8.562498, 5.681489, 0.010565], [5.819778, 0.145456, 0.010565], [7.161497, 4.307193, 1.976659], [4.415696, -1.261335, 1.976659], [4.427694, 1.53175, 1.913948], [7.203137, -1.202052, 1.976659], [4.457336, 7.04664, 1.976659], [8.64434, 5.687841, 3.877863], [5.737937, 0.139104, 3.877863], [0.293453, 0.078549, 3.877863], [5.809416, 5.676916, 4.120707], [3.035048, 0.221508, 3.877863], [2.718001, -0.729634, 13.952845], [7.693198, 6.004888, 13.952845], [4.427694, 1.53175, 14.19569], [3.925635, 5.348945, 13.952845], [6.137388, 3.793135, 13.952845], [4.712225, -0.371748, 12.051642], [6.906608, -2.091639, 12.051642], [3.567749, 7.343169, 12.051642], [5.809416, 5.676916, 11.988931], [2.524196, 1.24722, 12.051642], [3.863973, 5.403131, 10.085548], [6.083201, 3.731473, 10.085548], [2.772187, -0.667972, 10.085548], [7.75486, 5.950701, 10.085548], [4.427694, 1.53175, 10.085548], [5.809416, 5.676916, 8.182165], [8.051084, 4.010664, 8.119454], [4.712225, -0.371748, 8.119454], [6.906608, -2.091639, 8.119454], [3.567749, 7.343169, 8.119454], [7.693198, 6.004888, 6.21825], [4.427694, 1.53175, 5.975406], [3.925635, 5.348945, 6.21825], [6.137388, 3.793135, 6.21825], [2.718001, -0.729634, 6.21825]]}}, {"cell": "Σ5(100) twist boundary with one Y", "site": "in place of one Pd, 0.0 Å from site 2, 12 neighbours at 2.89–2.91 Å and the next at 3.81", "energy_from_the_grain_eV": -0.504, "k_mesh": [4, 4, 2], "energy_eV": -695443.9787655767, "stress_GPa": [[1.2072, 0.0, -0.0], [0.0, 1.2072, 0.0], [-0.0, 0.0, -1.3027]], "total_site_moment_bohr_magnetons": 0.0, "start_made_by": "relaxation in the learned potential PET-OMat", "start_angstrom": {"symbols": ["Pd", "Pd", "Pd", "Pd", "Pd", "Pd", "Pd", "Pd", "Pd", "Pd", "Pd", "Pd", "Pd", "Pd", "Pd", "Pd", "Pd", "Pd", "Pd", "Pd", "Pd", "Pd", "Pd", "Pd", "Pd", "Pd", "Pd", "Pd", "Pd", "Pd", "Pd", "Pd", "Pd", "Pd", "Pd", "Pd", "Pd", "Pd", "Pd", "Pd", "Pd", "Pd", "Pd", "Pd", "Pd", "Pd", "Pd", "Pd", "Pd", "Pd", "Pd", "Pd", "Pd", "Pd", "Pd", "Pd", "Pd", "Pd", "Pd", "Pd", "Pd", "Pd", "Pd", "Pd", "Pd", "Pd", "Pd", "Pd", "Pd", "Pd", "Pd", "Pd", "Pd", "Pd", "Pd", "Pd", "Pd", "Y", "Pd", "Pd", "Pd", "Pd", "Pd", "Pd", "Pd", "Pd", "Pd", "Pd", "Pd", "Pd", "Pd", "Pd", "Pd", "Pd", "Pd", "Pd", "Pd", "Pd", "Pd", "Pd"], "cell": [[8.290332, -2.763444, 0.0], [2.763444, 8.290332, 0.0], [0.0, 0.0, 20.149965]], "positions": [[8.560314, 2.996149, 16.315821], [3.087977, 2.936681, 16.330298], [2.967481, 5.667122, 16.315821], [0.296508, 0.074289, 16.315821], [8.573577, 0.153497, 16.063838], [9.955299, 4.298663, 18.283942], [4.435877, 4.327449, 18.220214], [7.220641, 1.527753, 18.220214], [1.636182, 1.542685, 18.220214], [1.634538, 4.280104, 18.231654], [0.294869, 0.156892, 0.039023], [8.573577, 0.153497, 0.033954], [8.561953, 2.913547, 0.039023], [3.034707, 2.917904, 0.029033], [3.050083, 5.668761, 0.039023], [1.637777, 1.545945, 1.990598], [1.649636, 4.266561, 1.991166], [9.955299, 4.298663, 1.932082], [4.439137, 4.325854, 1.990598], [7.219046, 1.524493, 1.990598], [3.119495, 2.926755, 3.882999], [2.972809, 5.666421, 3.883005], [5.819947, 2.844135, 3.882999], [8.573577, 0.153497, 4.126807], [8.559614, 2.990822, 3.883005], [8.191143, 2.070594, 13.96666], [2.10906, 3.270218, 13.948624], [9.955299, 4.298663, 14.207828], [6.747763, -0.19978, 13.948624], [0.66568, 0.999844, 13.96666], [1.929309, 5.164745, 12.043272], [4.13136, 3.458022, 12.020934], [6.351214, 1.832271, 12.020934], [8.573577, 0.153497, 11.973569], [8.057937, 4.034321, 12.043272], [6.634357, -0.123071, 10.068163], [0.543278, 0.96424, 10.057476], [8.313544, 2.106199, 10.057476], [2.222466, 3.193508, 10.068163], [9.955299, 4.298663, 10.065591], [8.573577, 0.153497, 8.168894], [2.527341, 1.251376, 8.114204], [1.954801, 5.16111, 8.098264], [4.144568, 3.43629, 8.114204], [6.329482, 1.819063, 8.114204], [2.169735, 3.244372, 6.215847], [9.955299, 4.298663, 5.963749], [6.687088, -0.173934, 6.215847], [0.61366, 1.038062, 6.213474], [8.243163, 2.032376, 6.213474], [3.026949, 0.194785, 16.330298], [8.652786, 5.693648, 16.315821], [5.768846, 0.133757, 16.330298], [5.829874, 2.875653, 16.330298], [5.810133, 5.680385, 16.063838], [4.428411, 1.535219, 18.268092], [7.222285, -1.209666, 18.231654], [4.446971, 7.031678, 18.231654], [7.173296, 4.329092, 18.231654], [4.420946, -1.257011, 18.220214], [5.811096, 2.928925, 0.029033], [5.810133, 5.680385, 0.033954], [3.045726, 0.141514, 0.029033], [8.570183, 5.692009, 0.039023], [5.822115, 0.152534, 0.029033], [7.159754, 4.313995, 1.991166], [4.417686, -1.255416, 1.990598], [4.428411, 1.535219, 1.926174], [7.207187, -1.196123, 1.991166], [4.460513, 7.046775, 1.991166], [8.647458, 5.694349, 3.883005], [5.737327, 0.143683, 3.882999], [0.297209, 0.079616, 3.883005], [5.810133, 5.680385, 4.126807], [3.036876, 0.226303, 3.882999], [2.693412, -0.784132, 13.948624], [7.72723, 6.06282, 13.96666], [4.428411, 1.535219, 14.190476], [3.893036, 5.29795, 13.96666], [6.163411, 3.85457, 13.948624], [4.725463, -0.387584, 12.020934], [6.927514, -2.094307, 12.043272], [3.562329, 7.326449, 12.043272], [5.810133, 5.680385, 11.973569], [2.505609, 1.238168, 12.020934], [3.857432, 5.420352, 10.057476], [6.0867, 3.741165, 10.068163], [2.770122, -0.670727, 10.068163], [7.762835, 5.940417, 10.057476], [4.428411, 1.535219, 10.088843], [5.810133, 5.680385, 8.168894], [8.054302, 4.00883, 8.098264], [4.712255, -0.365852, 8.114204], [6.902022, -2.090671, 8.098264], [3.565965, 7.35194, 8.098264], [7.689012, 6.0108, 6.213474], [4.428411, 1.535219, 5.975375], [3.931255, 5.34997, 6.213474], [6.137565, 3.793896, 6.215847], [2.719258, -0.723457, 6.215847]]}, "relaxed_by_dft_angstrom": {"symbols": ["Pd", "Pd", "Pd", "Pd", "Pd", "Pd", "Pd", "Pd", "Pd", "Pd", "Pd", "Pd", "Pd", "Pd", "Pd", "Pd", "Pd", "Pd", "Pd", "Pd", "Pd", "Pd", "Pd", "Pd", "Pd", "Pd", "Pd", "Pd", "Pd", "Pd", "Pd", "Pd", "Pd", "Pd", "Pd", "Pd", "Pd", "Pd", "Pd", "Pd", "Pd", "Pd", "Pd", "Pd", "Pd", "Pd", "Pd", "Pd", "Pd", "Pd", "Pd", "Pd", "Pd", "Pd", "Pd", "Pd", "Pd", "Pd", "Pd", "Pd", "Pd", "Pd", "Pd", "Pd", "Pd", "Pd", "Pd", "Pd", "Pd", "Pd", "Pd", "Pd", "Pd", "Pd", "Pd", "Pd", "Pd", "Y", "Pd", "Pd", "Pd", "Pd", "Pd", "Pd", "Pd", "Pd", "Pd", "Pd", "Pd", "Pd", "Pd", "Pd", "Pd", "Pd", "Pd", "Pd", "Pd", "Pd", "Pd", "Pd"], "cell": [[8.290332, -2.763444, 0.0], [2.763444, 8.290332, 0.0], [0.0, 0.0, 20.149965]], "positions": [[8.560314, 2.996149, 16.315821], [3.087977, 2.936681, 16.330298], [2.967481, 5.667122, 16.315821], [0.296508, 0.074289, 16.315821], [8.573577, 0.153497, 16.063838], [9.955299, 4.298663, 18.283942], [4.435877, 4.327449, 18.220214], [7.220641, 1.527753, 18.220214], [1.636182, 1.542685, 18.220214], [1.634538, 4.280104, 18.231654], [0.294869, 0.156891, 0.039023], [8.573577, 0.153497, 0.033954], [8.561953, 2.913547, 0.039023], [3.034707, 2.917904, 0.029033], [3.050084, 5.668761, 0.039023], [1.637777, 1.545945, 1.990598], [1.649636, 4.266561, 1.991166], [9.955299, 4.298663, 1.932082], [4.439137, 4.325854, 1.990598], [7.219046, 1.524493, 1.990598], [3.119495, 2.926755, 3.882999], [2.972809, 5.666421, 3.883005], [5.819947, 2.844135, 3.882999], [8.573577, 0.153497, 4.126807], [8.559614, 2.990822, 3.883005], [8.191143, 2.070594, 13.96666], [2.10906, 3.270218, 13.948624], [9.955299, 4.298663, 14.207828], [6.747763, -0.19978, 13.948624], [0.66568, 0.999844, 13.96666], [1.929309, 5.164745, 12.043272], [4.13136, 3.458022, 12.020934], [6.351214, 1.832271, 12.020934], [8.573577, 0.153497, 11.973569], [8.057937, 4.034321, 12.043272], [6.634357, -0.12307, 10.068163], [0.543278, 0.96424, 10.057476], [8.313545, 2.106199, 10.057476], [2.222466, 3.193508, 10.068163], [9.955299, 4.298663, 10.065591], [8.573577, 0.153497, 8.168894], [2.527341, 1.251376, 8.114204], [1.954801, 5.16111, 8.098264], [4.144568, 3.43629, 8.114204], [6.329482, 1.819063, 8.114204], [2.169735, 3.244372, 6.215847], [9.955299, 4.298663, 5.963749], [6.687088, -0.173934, 6.215847], [0.61366, 1.038062, 6.213474], [8.243163, 2.032376, 6.213474], [3.026949, 0.194785, 16.330298], [8.652786, 5.693648, 16.315821], [5.768846, 0.133757, 16.330298], [5.829874, 2.875653, 16.330298], [5.810133, 5.680385, 16.063838], [4.428411, 1.535219, 18.268092], [7.222285, -1.209666, 18.231654], [4.446971, 7.031678, 18.231654], [7.173296, 4.329092, 18.231654], [4.420946, -1.257011, 18.220214], [5.811096, 2.928924, 0.029033], [5.810133, 5.680385, 0.033954], [3.045726, 0.141514, 0.029033], [8.570183, 5.692009, 0.039023], [5.822116, 0.152534, 0.029033], [7.159754, 4.313995, 1.991166], [4.417686, -1.255416, 1.990598], [4.428411, 1.535219, 1.926174], [7.207187, -1.196123, 1.991166], [4.460513, 7.046775, 1.991166], [8.647458, 5.694349, 3.883005], [5.737327, 0.143683, 3.882999], [0.297209, 0.079616, 3.883005], [5.810133, 5.680385, 4.126807], [3.036876, 0.226303, 3.882999], [2.693412, -0.784132, 13.948624], [7.72723, 6.06282, 13.96666], [4.428411, 1.535219, 14.190476], [3.893036, 5.29795, 13.96666], [6.163411, 3.85457, 13.948624], [4.725463, -0.387584, 12.020934], [6.927514, -2.094307, 12.043272], [3.562329, 7.326449, 12.043272], [5.810133, 5.680385, 11.973569], [2.505609, 1.238168, 12.020934], [3.857432, 5.420352, 10.057476], [6.086701, 3.741165, 10.068163], [2.770122, -0.670727, 10.068163], [7.762835, 5.940418, 10.057476], [4.428411, 1.535219, 10.088843], [5.810133, 5.680385, 8.168894], [8.054302, 4.00883, 8.098264], [4.712255, -0.365852, 8.114204], [6.902022, -2.090671, 8.098264], [3.565965, 7.35194, 8.098264], [7.689012, 6.0108, 6.213474], [4.428411, 1.535219, 5.975375], [3.931255, 5.34997, 6.213474], [6.137565, 3.793896, 6.215847], [2.719258, -0.723457, 6.215847]]}}, {"cell": "Σ5(100) twist boundary with one Y", "site": "in place of one Pd, 0.2 Å from site 1, with like sites only 2.55 Å apart, 11 neighbours at 2.59–3.19 Å and the next at 3.62", "energy_from_the_grain_eV": -0.3, "k_mesh": [4, 4, 2], "energy_eV": -695443.7738644613, "stress_GPa": [[1.2302, 0.063, -0.3301], [0.063, 1.1282, -0.1674], [-0.3301, -0.1674, -1.3283]], "total_site_moment_bohr_magnetons": 0.0, "start_made_by": "relaxation in the learned potential PET-OMat", "start_angstrom": {"symbols": ["Pd", "Pd", "Pd", "Pd", "Pd", "Pd", "Pd", "Pd", "Pd", "Pd", "Pd", "Pd", "Pd", "Pd", "Pd", "Pd", "Pd", "Pd", "Pd", "Pd", "Pd", "Pd", "Pd", "Pd", "Pd", "Pd", "Pd", "Pd", "Pd", "Pd", "Pd", "Pd", "Pd", "Pd", "Pd", "Pd", "Pd", "Pd", "Pd", "Pd", "Pd", "Pd", "Pd", "Pd", "Pd", "Pd", "Pd", "Pd", "Pd", "Pd", "Pd", "Y", "Pd", "Pd", "Pd", "Pd", "Pd", "Pd", "Pd", "Pd", "Pd", "Pd", "Pd", "Pd", "Pd", "Pd", "Pd", "Pd", "Pd", "Pd", "Pd", "Pd", "Pd", "Pd", "Pd", "Pd", "Pd", "Pd", "Pd", "Pd", "Pd", "Pd", "Pd", "Pd", "Pd", "Pd", "Pd", "Pd", "Pd", "Pd", "Pd", "Pd", "Pd", "Pd", "Pd", "Pd", "Pd", "Pd", "Pd", "Pd"], "cell": [[8.290332, -2.763444, 0.0], [2.763444, 8.290332, 0.0], [0.0, 0.0, 20.149965]], "positions": [[8.625816, 2.952228, 16.315007], [3.198944, 2.968887, 16.281297], [2.999251, 5.687977, 16.310782], [0.500786, 0.036782, 16.296813], [8.610029, 0.084003, 16.053086], [10.035786, 4.332439, 18.2648], [4.508567, 4.377102, 18.228045], [7.303517, 1.595775, 18.257553], [1.735401, 1.576948, 18.202394], [1.729551, 4.286307, 18.220271], [0.366382, 0.2036, 0.030116], [8.665161, 0.200082, 0.049967], [8.650802, 2.960038, 0.035282], [3.108178, 2.965288, 0.047284], [3.139372, 5.708059, 0.047245], [1.699741, 1.594611, 2.01464], [1.725364, 4.310706, 2.009787], [10.018865, 4.344704, 1.933232], [4.51579, 4.364326, 2.006286], [7.294598, 1.567779, 1.989968], [3.18543, 2.978382, 3.920099], [3.036646, 5.722061, 3.876042], [5.893363, 2.873199, 3.887286], [8.604702, 0.172017, 4.130448], [8.627329, 3.020309, 3.895474], [8.156237, 1.971785, 13.984869], [2.105096, 3.172662, 13.961389], [9.928605, 4.179226, 14.128162], [6.565523, -0.234632, 13.95746], [0.465449, 0.992251, 13.931574], [1.876865, 5.07702, 12.038318], [4.063829, 3.379701, 12.032077], [6.263245, 1.767841, 12.033816], [8.48736, 0.110603, 11.991935], [7.978283, 3.936595, 12.0253], [6.548388, -0.161265, 10.074687], [0.476381, 0.932254, 10.078147], [8.228108, 2.045128, 10.072317], [2.148118, 3.136319, 10.07331], [9.877738, 4.249108, 10.079472], [8.503904, 0.118592, 8.175971], [2.456128, 1.208835, 8.111604], [1.873457, 5.119021, 8.107902], [4.071547, 3.397278, 8.118703], [6.267298, 1.777793, 8.116093], [2.106809, 3.201838, 6.2221], [9.921494, 4.278571, 5.989035], [6.627772, -0.220598, 6.225167], [0.53684, 1.009036, 6.239144], [8.171334, 2.010768, 6.201074], [3.210575, 0.249308, 16.302366], [8.761259, 5.81594, 16.126823], [5.865575, 0.348124, 16.36002], [5.909861, 2.998626, 16.324953], [5.80484, 5.744539, 16.047499], [4.50154, 1.609485, 18.297531], [7.309834, -1.15751, 18.214228], [4.554272, 7.081617, 18.236372], [7.253075, 4.389912, 18.209512], [4.516516, -1.185845, 18.218213], [5.883993, 2.976845, 0.055835], [5.898218, 5.726689, 0.037414], [3.110026, 0.200119, 0.050519], [8.647451, 5.733671, 0.015507], [5.897697, 0.198655, 0.039287], [7.241113, 4.359594, 2.003539], [4.489148, -1.221793, 1.997177], [4.484859, 1.575335, 1.944965], [7.270504, -1.163725, 1.991664], [4.530148, 7.09196, 1.99036], [8.710813, 5.743774, 3.917211], [5.798854, 0.191523, 3.8732], [0.360302, 0.109012, 3.887176], [5.847384, 5.698313, 4.130505], [3.098789, 0.250609, 3.894944], [2.598076, -0.731893, 13.985386], [7.557642, 5.952046, 13.814045], [4.39962, 1.51497, 14.184233], [3.875297, 5.274816, 13.954672], [6.064555, 3.744251, 13.914449], [4.603044, -0.381326, 12.027667], [6.818531, -2.130152, 12.025682], [3.486614, 7.297292, 12.039995], [5.677203, 5.636659, 11.941324], [2.428007, 1.209708, 12.053793], [3.772652, 5.357808, 10.059965], [6.009074, 3.68927, 10.069426], [2.68588, -0.696126, 10.071635], [7.670885, 5.914335, 10.085454], [4.349559, 1.49504, 10.070244], [5.741309, 5.651428, 8.182715], [7.985469, 3.973632, 8.120092], [4.637576, -0.405016, 8.112257], [6.83117, -2.126086, 8.1291], [3.497262, 7.308015, 8.116742], [7.635721, 5.966235, 6.226237], [4.397959, 1.513229, 5.985085], [3.866725, 5.307128, 6.226116], [6.069045, 3.774316, 6.241312], [2.643774, -0.754035, 6.201927]]}, "relaxed_by_dft_angstrom": {"symbols": ["Pd", "Pd", "Pd", "Pd", "Pd", "Pd", "Pd", "Pd", "Pd", "Pd", "Pd", "Pd", "Pd", "Pd", "Pd", "Pd", "Pd", "Pd", "Pd", "Pd", "Pd", "Pd", "Pd", "Pd", "Pd", "Pd", "Pd", "Pd", "Pd", "Pd", "Pd", "Pd", "Pd", "Pd", "Pd", "Pd", "Pd", "Pd", "Pd", "Pd", "Pd", "Pd", "Pd", "Pd", "Pd", "Pd", "Pd", "Pd", "Pd", "Pd", "Pd", "Y", "Pd", "Pd", "Pd", "Pd", "Pd", "Pd", "Pd", "Pd", "Pd", "Pd", "Pd", "Pd", "Pd", "Pd", "Pd", "Pd", "Pd", "Pd", "Pd", "Pd", "Pd", "Pd", "Pd", "Pd", "Pd", "Pd", "Pd", "Pd", "Pd", "Pd", "Pd", "Pd", "Pd", "Pd", "Pd", "Pd", "Pd", "Pd", "Pd", "Pd", "Pd", "Pd", "Pd", "Pd", "Pd", "Pd", "Pd", "Pd"], "cell": [[8.290332, -2.763444, 0.0], [2.763444, 8.290332, 0.0], [0.0, 0.0, 20.149965]], "positions": [[8.623679, 2.938687, 16.319199], [3.190563, 2.962686, 16.285947], [2.997945, 5.680971, 16.314601], [0.489358, 0.031719, 16.290831], [8.613515, 0.082504, 16.054937], [10.03275, 4.327867, 18.265471], [4.504966, 4.375379, 18.231489], [7.300505, 1.593196, 18.263179], [1.735234, 1.569813, 18.203423], [1.725995, 4.281081, 18.225505], [0.365738, 0.200736, 0.030488], [8.663091, 0.195647, 0.051707], [8.650056, 2.958183, 0.034905], [3.107306, 2.961414, 0.051663], [3.138447, 5.703306, 0.050967], [1.697832, 1.592705, 2.019481], [1.726189, 4.307934, 2.011634], [10.018548, 4.343847, 1.929795], [4.518894, 4.361837, 2.010585], [7.293508, 1.565838, 1.988851], [3.186754, 2.976021, 3.922447], [3.038684, 5.722117, 3.877289], [5.897334, 2.868322, 3.888929], [8.599914, 0.16862, 4.128693], [8.632438, 3.014558, 3.892112], [8.150261, 1.984632, 13.98498], [2.103241, 3.183516, 13.964744], [9.925588, 4.190633, 14.127318], [6.56873, -0.227312, 13.947783], [0.472649, 0.992363, 13.928308], [1.873738, 5.084141, 12.03634], [4.061863, 3.385435, 12.032639], [6.262025, 1.772081, 12.031784], [8.493824, 0.118777, 11.992249], [7.978112, 3.936863, 12.021545], [6.55013, -0.160214, 10.078723], [0.480406, 0.935785, 10.078197], [8.228358, 2.047154, 10.068573], [2.149356, 3.139778, 10.070171], [9.8805, 4.251439, 10.07896], [8.504566, 0.119, 8.174517], [2.457941, 1.209462, 8.109849], [1.873196, 5.1197, 8.105857], [4.073103, 3.396397, 8.117631], [6.270329, 1.778371, 8.11553], [2.107603, 3.19859, 6.221971], [9.927661, 4.281828, 5.988787], [6.630742, -0.222501, 6.224186], [0.536247, 1.007737, 6.239564], [8.171126, 2.012364, 6.199564], [3.20819, 0.241843, 16.301], [8.738359, 5.808954, 16.131837], [5.876286, 0.354482, 16.356799], [5.905699, 3.004555, 16.329058], [5.791432, 5.741668, 16.045792], [4.499461, 1.61059, 18.295933], [7.30849, -1.162978, 18.209298], [4.548633, 7.080937, 18.237286], [7.249003, 4.390883, 18.211675], [4.511753, -1.182978, 18.215423], [5.884527, 2.976655, 0.058297], [5.895195, 5.728138, 0.038247], [3.107295, 0.19787, 0.053708], [8.644955, 5.734943, 0.011944], [5.893604, 0.197647, 0.034785], [7.243154, 4.359852, 2.002568], [4.486854, -1.222452, 1.997637], [4.4833, 1.573078, 1.947538], [7.266874, -1.165867, 1.987818], [4.528505, 7.089724, 1.993784], [8.708442, 5.740229, 3.915297], [5.797686, 0.190218, 3.872924], [0.355921, 0.107859, 3.886767], [5.844473, 5.693962, 4.132885], [3.096989, 0.246722, 3.897501], [2.622675, -0.731668, 13.97807], [7.582031, 5.934922, 13.812752], [4.401201, 1.52106, 14.182601], [3.865374, 5.292659, 13.950572], [6.051329, 3.748077, 13.914082], [4.605514, -0.379769, 12.028159], [6.828183, -2.126557, 12.021484], [3.494992, 7.300222, 12.038989], [5.682623, 5.637767, 11.94326], [2.431326, 1.215063, 12.054135], [3.775494, 5.357562, 10.059485], [6.010813, 3.693483, 10.068385], [2.68631, -0.693884, 10.070645], [7.673563, 5.918386, 10.087774], [4.351852, 1.497982, 10.068989], [5.74266, 5.65338, 8.182665], [7.987159, 3.976557, 8.119206], [4.639363, -0.40394, 8.112656], [6.832726, -2.123878, 8.130698], [3.497915, 7.308216, 8.11766], [7.639631, 5.964536, 6.226628], [4.40602, 1.513628, 5.985201], [3.867169, 5.307073, 6.228622], [6.067288, 3.775574, 6.242602], [2.645642, -0.754329, 6.204184]]}}, {"cell": "Σ5(100) twist boundary with one Y", "site": "in place of one Pd, 0.1 Å from site 3, with like sites only 2.72 Å apart, 12 neighbours at 2.75–2.90 Å and the next at 3.80", "energy_from_the_grain_eV": -0.159, "k_mesh": [4, 4, 2], "energy_eV": -695443.6329513853, "stress_GPa": [[1.0802, -0.0223, -0.1259], [-0.0223, 1.1552, -0.1367], [-0.1259, -0.1367, -1.3304]], "total_site_moment_bohr_magnetons": 0.0, "start_made_by": "relaxation in the learned potential PET-OMat", "start_angstrom": {"symbols": ["Pd", "Pd", "Pd", "Pd", "Pd", "Pd", "Pd", "Pd", "Pd", "Pd", "Pd", "Pd", "Pd", "Pd", "Pd", "Pd", "Pd", "Pd", "Pd", "Pd", "Pd", "Pd", "Pd", "Pd", "Pd", "Pd", "Pd", "Pd", "Pd", "Pd", "Pd", "Pd", "Pd", "Pd", "Pd", "Pd", "Pd", "Pd", "Pd", "Pd", "Pd", "Pd", "Pd", "Pd", "Pd", "Pd", "Pd", "Pd", "Pd", "Pd", "Pd", "Pd", "Pd", "Pd", "Pd", "Pd", "Pd", "Pd", "Pd", "Pd", "Pd", "Pd", "Pd", "Pd", "Pd", "Pd", "Pd", "Pd", "Pd", "Pd", "Pd", "Pd", "Pd", "Pd", "Pd", "Pd", "Pd", "Pd", "Pd", "Pd", "Y", "Pd", "Pd", "Pd", "Pd", "Pd", "Pd", "Pd", "Pd", "Pd", "Pd", "Pd", "Pd", "Pd", "Pd", "Pd", "Pd", "Pd", "Pd", "Pd"], "cell": [[8.290332, -2.763444, 0.0], [2.763444, 8.290332, 0.0], [0.0, 0.0, 20.149965]], "positions": [[8.588177, 3.017433, 16.307527], [3.12775, 2.980622, 16.309785], [3.005554, 5.714375, 16.321165], [0.329671, 0.11601, 16.323657], [8.60464, 0.183703, 16.104856], [9.981791, 4.328392, 18.278867], [4.462284, 4.357632, 18.217049], [7.245825, 1.559268, 18.217905], [1.665446, 1.582895, 18.217463], [1.676487, 4.30795, 18.220267], [0.313116, 0.193029, 0.024586], [8.596626, 0.184296, 0.025711], [8.590167, 2.937973, 0.025108], [3.058002, 2.95178, 0.026304], [3.07964, 5.705117, 0.024995], [1.655968, 1.574248, 1.984344], [1.670458, 4.293553, 1.98266], [9.971181, 4.326814, 1.917196], [4.461713, 4.353627, 1.978271], [7.24094, 1.549651, 1.979062], [3.14228, 2.955878, 3.876768], [2.991095, 5.697294, 3.860706], [5.838912, 2.864081, 3.869077], [8.580034, 0.164247, 4.114377], [8.576989, 3.012927, 3.873658], [8.241975, 2.041207, 13.972487], [2.116265, 3.205565, 13.964465], [9.979947, 4.273378, 14.209243], [6.732669, -0.198759, 14.014586], [0.592626, 1.001772, 13.963523], [1.92627, 5.122314, 12.049579], [4.102085, 3.360582, 12.051345], [6.340483, 1.823542, 12.043942], [8.511984, 0.14809, 11.986776], [8.054773, 4.017947, 12.049159], [6.616559, -0.138702, 10.055297], [0.528441, 0.946981, 10.065479], [8.285163, 2.083445, 10.065906], [2.194693, 3.168668, 10.070515], [9.94722, 4.267104, 10.074182], [8.571632, 0.139757, 8.150666], [2.502729, 1.227341, 8.102806], [1.930832, 5.135917, 8.092628], [4.116936, 3.430005, 8.088329], [6.311184, 1.796917, 8.101443], [2.151047, 3.222921, 6.196124], [9.941325, 4.288635, 5.952816], [6.665881, -0.20215, 6.210174], [0.59077, 1.021923, 6.210006], [8.219939, 2.01222, 6.187896], [3.067968, 0.258747, 16.31792], [8.695279, 5.734705, 16.330252], [5.76113, 0.183621, 16.329435], [5.84244, 2.875714, 16.325285], [5.833024, 5.681275, 16.086457], [4.447242, 1.57029, 18.277477], [7.23371, -1.164097, 18.224349], [4.486066, 7.08156, 18.216364], [7.191573, 4.341641, 18.212326], [4.440546, -1.229089, 18.210971], [5.837028, 2.956924, 0.023325], [5.83489, 5.708838, 0.021453], [3.065284, 0.172247, 0.022085], [8.586086, 5.715451, 0.021778], [5.840402, 0.179166, 0.022151], [7.182939, 4.340458, 1.982256], [4.435807, -1.232149, 1.981946], [4.445196, 1.559959, 1.918099], [7.222501, -1.173112, 1.978919], [4.480677, 7.076799, 1.977589], [8.663274, 5.724019, 3.882212], [5.75546, 0.170998, 3.869711], [0.311073, 0.099081, 3.868678], [5.820374, 5.695573, 4.114899], [3.051561, 0.245936, 3.879132], [2.609925, -0.802837, 14.040013], [7.68159, 5.893447, 14.00492], [4.402731, 1.56289, 14.248549], [3.884899, 5.249508, 13.974944], [6.109654, 3.744136, 13.954642], [4.66433, -0.390442, 12.130736], [6.924393, -2.125588, 12.058506], [3.58372, 7.282743, 12.052592], [5.768512, 5.600007, 11.995027], [2.438375, 1.231742, 12.04606], [3.838165, 5.363218, 10.071728], [6.064302, 3.706827, 10.063751], [2.725513, -0.705503, 10.058079], [7.740716, 5.912115, 10.06538], [4.39386, 1.523036, 10.056688], [5.786978, 5.655801, 8.163799], [8.041851, 3.976379, 8.087622], [4.686823, -0.394673, 8.12245], [6.884946, -2.11031, 8.107105], [3.530036, 7.317951, 8.08484], [7.672814, 5.987619, 6.211847], [4.419907, 1.522436, 5.967824], [3.911558, 5.332608, 6.191596], [6.119704, 3.781946, 6.211424], [2.699438, -0.739358, 6.203246]]}, "relaxed_by_dft_angstrom": {"symbols": ["Pd", "Pd", "Pd", "Pd", "Pd", "Pd", "Pd", "Pd", "Pd", "Pd", "Pd", "Pd", "Pd", "Pd", "Pd", "Pd", "Pd", "Pd", "Pd", "Pd", "Pd", "Pd", "Pd", "Pd", "Pd", "Pd", "Pd", "Pd", "Pd", "Pd", "Pd", "Pd", "Pd", "Pd", "Pd", "Pd", "Pd", "Pd", "Pd", "Pd", "Pd", "Pd", "Pd", "Pd", "Pd", "Pd", "Pd", "Pd", "Pd", "Pd", "Pd", "Pd", "Pd", "Pd", "Pd", "Pd", "Pd", "Pd", "Pd", "Pd", "Pd", "Pd", "Pd", "Pd", "Pd", "Pd", "Pd", "Pd", "Pd", "Pd", "Pd", "Pd", "Pd", "Pd", "Pd", "Pd", "Pd", "Pd", "Pd", "Pd", "Y", "Pd", "Pd", "Pd", "Pd", "Pd", "Pd", "Pd", "Pd", "Pd", "Pd", "Pd", "Pd", "Pd", "Pd", "Pd", "Pd", "Pd", "Pd", "Pd"], "cell": [[8.290332, -2.763444, 0.0], [2.763444, 8.290332, 0.0], [0.0, 0.0, 20.149965]], "positions": [[8.58832, 3.02177, 16.306798], [3.121613, 2.973314, 16.313524], [3.00848, 5.712274, 16.324016], [0.331555, 0.119752, 16.325571], [8.606707, 0.186798, 16.107168], [9.980877, 4.329618, 18.275868], [4.461161, 4.354661, 18.219141], [7.245753, 1.560824, 18.217647], [1.66741, 1.580528, 18.217238], [1.674797, 4.307447, 18.21997], [0.3131, 0.19191, 0.024293], [8.595993, 0.18523, 0.025779], [8.590007, 2.940085, 0.024803], [3.058111, 2.950376, 0.026952], [3.077949, 5.704304, 0.025116], [1.655429, 1.573414, 1.984395], [1.670211, 4.292879, 1.982191], [9.971128, 4.327073, 1.917575], [4.462781, 4.352872, 1.977782], [7.241123, 1.551031, 1.979347], [3.142523, 2.954567, 3.874866], [2.993029, 5.697717, 3.859481], [5.83963, 2.864011, 3.869416], [8.579295, 0.161755, 4.110248], [8.579046, 3.011429, 3.873466], [8.248501, 2.050976, 13.970512], [2.118146, 3.204229, 13.964081], [9.987401, 4.279544, 14.208908], [6.724334, -0.188179, 14.012457], [0.579975, 1.00535, 13.962621], [1.926362, 5.125324, 12.0484], [4.098347, 3.366722, 12.048235], [6.337592, 1.823618, 12.043552], [8.51391, 0.151278, 11.990094], [8.053507, 4.017111, 12.046175], [6.616925, -0.137174, 10.054733], [0.530447, 0.948577, 10.064896], [8.285121, 2.085874, 10.066558], [2.190243, 3.165352, 10.07027], [9.950425, 4.270264, 10.072991], [8.571155, 0.14035, 8.148879], [2.502592, 1.228507, 8.100028], [1.931179, 5.134716, 8.09016], [4.118353, 3.427619, 8.088801], [6.312356, 1.795425, 8.10188], [2.151566, 3.220214, 6.193687], [9.944731, 4.288838, 5.953874], [6.667609, -0.204035, 6.21245], [0.592711, 1.020163, 6.207627], [8.221805, 2.011847, 6.186661], [3.07268, 0.243988, 16.321844], [8.696212, 5.740723, 16.325283], [5.768523, 0.185729, 16.332389], [5.842719, 2.878919, 16.32585], [5.827094, 5.67535, 16.090048], [4.448235, 1.570111, 18.27662], [7.235536, -1.162699, 18.225206], [4.483885, 7.079438, 18.216655], [7.192341, 4.344697, 18.210719], [4.441159, -1.228633, 18.209835], [5.837635, 2.955879, 0.023592], [5.83528, 5.708002, 0.020756], [3.064613, 0.17078, 0.021942], [8.586116, 5.717291, 0.021013], [5.839005, 0.178947, 0.02276], [7.183497, 4.341634, 1.983007], [4.435011, -1.232428, 1.984383], [4.444457, 1.558149, 1.919417], [7.221004, -1.172622, 1.978167], [4.481409, 7.076083, 1.978016], [8.662925, 5.724063, 3.884747], [5.757223, 0.171999, 3.871893], [0.309142, 0.09942, 3.867014], [5.821197, 5.693104, 4.117044], [3.050732, 0.244183, 3.882126], [2.608026, -0.798928, 14.038379], [7.679712, 5.882974, 14.001358], [4.399012, 1.571561, 14.249421], [3.882006, 5.255722, 13.974714], [6.102655, 3.742431, 13.95084], [4.661017, -0.390202, 12.135712], [6.925155, -2.12297, 12.058873], [3.582148, 7.283946, 12.048813], [5.766308, 5.597731, 11.993429], [2.435393, 1.230508, 12.048701], [3.837155, 5.358711, 10.069813], [6.06411, 3.705115, 10.062727], [2.724015, -0.706266, 10.055815], [7.741922, 5.915821, 10.067374], [4.390043, 1.520609, 10.056791], [5.787449, 5.652365, 8.164846], [8.042753, 3.976348, 8.089747], [4.686579, -0.3958, 8.122224], [6.888633, -2.110309, 8.10805], [3.532809, 7.316654, 8.083807], [7.676912, 5.982281, 6.217165], [4.423211, 1.523936, 5.969625], [3.912542, 5.329715, 6.190501], [6.120109, 3.780253, 6.212312], [2.705819, -0.742789, 6.206629]]}}], "run_times": ["r²SCAN equation of state in the DFT code (1 atoms): 6 s on 16 vCPUs (AMD EPYC).", "vibrations with the learned potential PET-OMat (108 atoms): 68 s on 16 vCPUs (Intel Xeon).", "search for sites, and vibrations, with the learned potential PET-OMat, 4 runs (88 to 108 atoms): 121 to 218 s each on 16 vCPUs (AMD EPYC, Intel Xeon).", "r²SCAN relaxation, 14 runs (88 to 108 atoms): 31 to 737 s each on 16 vCPUs (AMD EPYC, Intel Xeon).", "search for the boundary's structure with the learned potential PET-OMat, 3 runs (88 to 100 atoms): 54 to 67 s each on 16 vCPUs (AMD EPYC, Intel Xeon)."]}